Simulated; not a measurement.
{"material": "Os in Ir at 400 K", "family": "solutes at the grain boundaries of liners, plugs and other chip metals", "design": {"metal": "Ir", "solute": "Os", "kelvin": 400}, "subject": "A solute's segregation to high-angle grain boundaries of a metal", "method": "The DFT code: r²SCAN with PAW at 420 eV and Gaussian smearing of 0.2 eV, extrapolated to none, with spin where the host is Co, and a starting spin on solutes that may keep one. One solute lies in a crystal of 96 to 128 atoms, or at one of three high-angle boundaries in a periodic bicrystal of 80 to 112. The learned potential PET-OMat (or PET-MAD, for Ti, and for O and F in Co, Mo and W) picks up to four sites at each, and DFT relaxes them. The boundaries' widths, the harmonic vibrations and the thermal expansion come from such a potential. White and Coghlan's isotherm combines the sites. Each energy is corrected, from DFT's stress, for the strain that the cell would release if the grain could swell or the boundary widen. The boundary's stiffness is the potential's.", "check_against_measurements": {"summary": "No usable free energy of one solute was found measured in any of these metals, so the checks are on others. On fourteen pairs in Cu, Ni, Al, Pt and Nb, the change between two solutes was 0.28 eV off, against 0.46 for predicting no change, and on ten in Fe it was 0.55 against 0.35, mostly since P and S were 1.1 and 0.7 eV too strong, with nearly every large change in the right direction. The measured values were about 0.6 of ours, so the error grows with the strength. Four pairs in hcp metals were checked, which is too few for a verdict. Ca and Y in Mg (−0.37 and −0.25 eV) were near the −0.32 and −0.27 that we derived from single boundaries' profiles (Mouhib 2024, whose own value from the peak is about −0.16, and Robson 2016). Co and Cr in Zr were too strong by 1.2 and 0.5 eV, against tracer diffusion's −0.07 and 0 (Corvalán Moya 2007), and the cause is unchecked. In an as-grown Ru film, which needn't be at equilibrium, one impurity that segregates in our calculation wasn't enriched at the boundaries (Wang and co-workers). Nothing checks the deepest site or the added volume, and the clean boundaries' energies, which the reports print, failed a check against hot metals, by threefold in W and Mo.", "properties": {"free energy of segregation to the boundaries": {"bar": "unchecked", "least_change_taken_as_resolved": "0.7 eV"}}, "failed": {"a clean boundary's energy": "an error in a change of 0.60 in the logarithm, against a bar of 0.30 and 0.50 for predicting no change"}}, "limits": "Three ordered boundaries stand for a polycrystal's. The sites fill independently, so solutes neither attract nor repel one another, beyond their own images 5 to 10 Å away. Whether the solute would dissolve or precipitate isn't tested. A site is set aside if the boundary rebuilds around it and stays so without the solute. In the small cell one grain can slide about 1 Å towards a solute. Such sites are kept, and their number is rough. A solute with no preference comes out near −0.05 eV, since the sites that are counted can make several monolayers. The boundaries in Ti, hcp Co and Au include twins or other boundaries of low energy, since some that are more general rebuild in the potential. r²SCAN in the DFT code gives hcp Co a fault of −75 mJ/m², against a measured 27 (Korner 1983), and magnetises Pd, which is held nonmagnetic here. The causes are unchecked. A solute with spin starts from one state in each cell, and no lower one is sought. In test cells of non-magnetic metals, of which only Cu's had a grain boundary, other starts lowered none by more than 0.13 eV, except Co in Au (0.7 eV). At the twist boundaries of Ti and hcp Co, the k-mesh lacks some of the cell's symmetry along its long axis, which the DFT code may warn of. The effect wasn't measured.", "values": [{"property": "volume that one dissolved atom adds", "value": -0.21, "unit": "Å³"}, {"property": "free energy of segregation to the boundaries", "value": -0.075, "unit": "eV"}, {"property": "segregation energy at the deepest site that was calculated", "value": -0.106, "unit": "eV"}], "free_energy_of_segregation_eV_by_kelvin": {"400": -0.075, "500": -0.074, "600": -0.074, "700": -0.075, "800": -0.077, "900": -0.08}, "report": "Ir is fcc here, with a = 3.844 Å and a bulk modulus of 377 GPa.\nIn the grain, Os (in place of one Ir, 12 neighbours at 2.70 Å and the next at 3.85) changes the volume by -0.21 Å³, or -1% of one Ir atom's. The learned potential PET-OMat relaxed that cell, and r²SCAN's forces on it were too small to ask for a further step.\nThe energy to move one Os from the grain to each site, without vibrations, so that a negative one attracts it. The learned potential PET-OMat picked and first relaxed these sites, and r²SCAN in the DFT code relaxed them further wherever its forces asked for that. A site's number names a place in that clean boundary, and is the same for every solute in this metal. Its count can take in other sites that are nearly alike.\n  Σ5(210) tilt, clean 1.67 J/m² at 0 K:\n    -0.05 eV, counted as 12.1 sites/nm² (in place of one Ir, 0.0 Å from site 7, 12 neighbours at 2.58–2.80 Å and the next at 3.78)\n    -0.03 eV, counted as 6.1 sites/nm² (in place of one Ir, 0.1 Å from site 2, 10 neighbours at 2.39–2.88 Å and the next at 3.69)\n    +0.02 eV, counted as 12.1 sites/nm² (in place of one Ir, 0.0 Å from site 8, with like sites only 2.69 Å apart, 12 neighbours at 2.63–2.74 Å and the next at 3.79)\n  Σ9(221) tilt, clean 1.33 J/m² at 0 K:\n    -0.09 eV, counted as 9.0 sites/nm² (in place of one Ir, 0.0 Å from site 6, with like sites only 2.70 Å apart, 12 neighbours at 2.66–2.73 Å and the next at 3.82)\n    +0.02 eV, counted as 9.0 sites/nm² (in place of one Ir, 0.0 Å from site 5, with like sites only 2.72 Å apart, 12 neighbours at 2.66–2.72 Å and the next at 3.80)\n    +0.08 eV, counted as 9.0 sites/nm² (in place of one Ir, 0.0 Å from site 1, with like sites only 2.72 Å apart, 10 neighbours at 2.53–2.71 Å and the next at 3.73)\n  Σ5(100) twist, clean 1.35 J/m² at 0 K:\n    -0.11 eV, counted as 21.7 sites/nm² (in place of one Ir, 0.0 Å from site 3, with like sites only 2.70 Å apart, 12 neighbours at 2.63–2.82 Å and the next at 3.82)\n    +0.07 eV, counted as 2.7 sites/nm² (in place of one Ir, 0.0 Å from site 4, 12 neighbours at 2.70–2.71 Å and the next at 3.83)\n    +0.10 eV, counted as 21.7 sites/nm² (in place of one Ir, 0.0 Å from site 1, with like sites only 2.50 Å apart, 10 neighbours at 2.49–2.80 Å and the next at 3.51)\nTo the three boundaries together, at 400 K and a quarter of a monolayer, the free energy of segregation is -0.08 eV. It would be -0.09 without the vibrations and thermal expansion, which are the learned potential's, on the structures that it relaxed.", "cells": [{"cell": "clean grain", "k_mesh": [6, 6, 6], "energy_eV": -1290461.7079003535, "stress_GPa": [[-0.1337, -0.0, -0.0], [-0.0, -0.1337, 0.0], [-0.0, 0.0, -0.1337]], "total_site_moment_bohr_magnetons": 0.0, "start_made_by": "the ideal lattice", "start_angstrom": {"symbols": ["Ir", "Ir", "Ir", "Ir", "Ir", "Ir", "Ir", "Ir", "Ir", "Ir", "Ir", "Ir", "Ir", "Ir", "Ir", "Ir", "Ir", "Ir", "Ir", "Ir", "Ir", "Ir", "Ir", "Ir", "Ir", "Ir", "Ir", "Ir", "Ir", "Ir", "Ir", "Ir", "Ir", "Ir", "Ir", "Ir", "Ir", "Ir", "Ir", "Ir", "Ir", "Ir", "Ir", "Ir", "Ir", "Ir", "Ir", "Ir", "Ir", "Ir", "Ir", "Ir", "Ir", "Ir", "Ir", "Ir", "Ir", "Ir", "Ir", "Ir", "Ir", "Ir", "Ir", "Ir", "Ir", "Ir", "Ir", "Ir", "Ir", "Ir", "Ir", "Ir", "Ir", "Ir", "Ir", "Ir", "Ir", "Ir", "Ir", "Ir", "Ir", "Ir", "Ir", "Ir", "Ir", "Ir", "Ir", "Ir", "Ir", "Ir", "Ir", "Ir", "Ir", "Ir", "Ir", "Ir", "Ir", "Ir", "Ir", "Ir", "Ir", "Ir", "Ir", "Ir", "Ir", "Ir", "Ir", "Ir"], "cell": [[11.5329, 0.0, 0.0], [0.0, 11.5329, 0.0], [0.0, 0.0, 11.5329]], "positions": [[0.0, 0.0, 0.0], [0.0, 1.92215, 1.92215], [1.92215, 0.0, 1.92215], [1.92215, 1.92215, 0.0], [0.0, 0.0, 3.8443], [0.0, 1.92215, 5.76645], [1.92215, 0.0, 5.76645], [1.92215, 1.92215, 3.8443], [0.0, 0.0, 7.6886], [0.0, 1.92215, 9.61075], [1.92215, 0.0, 9.61075], [1.92215, 1.92215, 7.6886], [0.0, 3.8443, 0.0], [0.0, 5.76645, 1.92215], [1.92215, 3.8443, 1.92215], [1.92215, 5.76645, 0.0], [0.0, 3.8443, 3.8443], [0.0, 5.76645, 5.76645], [1.92215, 3.8443, 5.76645], [1.92215, 5.76645, 3.8443], [0.0, 3.8443, 7.6886], [0.0, 5.76645, 9.61075], [1.92215, 3.8443, 9.61075], [1.92215, 5.76645, 7.6886], [0.0, 7.6886, 0.0], [0.0, 9.61075, 1.92215], [1.92215, 7.6886, 1.92215], [1.92215, 9.61075, 0.0], [0.0, 7.6886, 3.8443], [0.0, 9.61075, 5.76645], [1.92215, 7.6886, 5.76645], [1.92215, 9.61075, 3.8443], [0.0, 7.6886, 7.6886], [0.0, 9.61075, 9.61075], [1.92215, 7.6886, 9.61075], [1.92215, 9.61075, 7.6886], [3.8443, 0.0, 0.0], [3.8443, 1.92215, 1.92215], [5.76645, 0.0, 1.92215], [5.76645, 1.92215, 0.0], [3.8443, 0.0, 3.8443], [3.8443, 1.92215, 5.76645], [5.76645, 0.0, 5.76645], [5.76645, 1.92215, 3.8443], [3.8443, 0.0, 7.6886], [3.8443, 1.92215, 9.61075], [5.76645, 0.0, 9.61075], [5.76645, 1.92215, 7.6886], [3.8443, 3.8443, 0.0], [3.8443, 5.76645, 1.92215], [5.76645, 3.8443, 1.92215], [5.76645, 5.76645, 0.0], [3.8443, 3.8443, 3.8443], [3.8443, 5.76645, 5.76645], [5.76645, 3.8443, 5.76645], [5.76645, 5.76645, 3.8443], [3.8443, 3.8443, 7.6886], [3.8443, 5.76645, 9.61075], [5.76645, 3.8443, 9.61075], [5.76645, 5.76645, 7.6886], [3.8443, 7.6886, 0.0], [3.8443, 9.61075, 1.92215], [5.76645, 7.6886, 1.92215], [5.76645, 9.61075, 0.0], [3.8443, 7.6886, 3.8443], [3.8443, 9.61075, 5.76645], [5.76645, 7.6886, 5.76645], [5.76645, 9.61075, 3.8443], [3.8443, 7.6886, 7.6886], [3.8443, 9.61075, 9.61075], [5.76645, 7.6886, 9.61075], [5.76645, 9.61075, 7.6886], [7.6886, 0.0, 0.0], [7.6886, 1.92215, 1.92215], [9.61075, 0.0, 1.92215], [9.61075, 1.92215, 0.0], [7.6886, 0.0, 3.8443], [7.6886, 1.92215, 5.76645], [9.61075, 0.0, 5.76645], [9.61075, 1.92215, 3.8443], [7.6886, 0.0, 7.6886], [7.6886, 1.92215, 9.61075], [9.61075, 0.0, 9.61075], [9.61075, 1.92215, 7.6886], [7.6886, 3.8443, 0.0], [7.6886, 5.76645, 1.92215], [9.61075, 3.8443, 1.92215], [9.61075, 5.76645, 0.0], [7.6886, 3.8443, 3.8443], [7.6886, 5.76645, 5.76645], [9.61075, 3.8443, 5.76645], [9.61075, 5.76645, 3.8443], [7.6886, 3.8443, 7.6886], [7.6886, 5.76645, 9.61075], [9.61075, 3.8443, 9.61075], [9.61075, 5.76645, 7.6886], [7.6886, 7.6886, 0.0], [7.6886, 9.61075, 1.92215], [9.61075, 7.6886, 1.92215], [9.61075, 9.61075, 0.0], [7.6886, 7.6886, 3.8443], [7.6886, 9.61075, 5.76645], [9.61075, 7.6886, 5.76645], [9.61075, 9.61075, 3.8443], [7.6886, 7.6886, 7.6886], [7.6886, 9.61075, 9.61075], [9.61075, 7.6886, 9.61075], [9.61075, 9.61075, 7.6886]]}, "relaxed_by_dft_angstrom": {"symbols": ["Ir", "Ir", "Ir", "Ir", "Ir", "Ir", "Ir", "Ir", "Ir", "Ir", "Ir", "Ir", "Ir", "Ir", "Ir", "Ir", "Ir", "Ir", "Ir", "Ir", "Ir", "Ir", "Ir", "Ir", "Ir", "Ir", "Ir", "Ir", "Ir", "Ir", "Ir", "Ir", "Ir", "Ir", "Ir", "Ir", "Ir", "Ir", "Ir", "Ir", "Ir", "Ir", "Ir", "Ir", "Ir", "Ir", "Ir", "Ir", "Ir", "Ir", "Ir", "Ir", "Ir", "Ir", "Ir", "Ir", "Ir", "Ir", "Ir", "Ir", "Ir", "Ir", "Ir", "Ir", "Ir", "Ir", "Ir", "Ir", "Ir", "Ir", "Ir", "Ir", "Ir", "Ir", "Ir", "Ir", "Ir", "Ir", "Ir", "Ir", "Ir", "Ir", "Ir", "Ir", "Ir", "Ir", "Ir", "Ir", "Ir", "Ir", "Ir", "Ir", "Ir", "Ir", "Ir", "Ir", "Ir", "Ir", "Ir", "Ir", "Ir", "Ir", "Ir", "Ir", "Ir", "Ir", "Ir", "Ir"], "cell": [[11.5329, 0.0, 0.0], [0.0, 11.5329, 0.0], [0.0, 0.0, 11.5329]], "positions": [[-0.0, -0.0, -0.0], [-0.0, 1.92215, 1.92215], [1.92215, -0.0, 1.92215], [1.92215, 1.92215, -0.0], [-0.0, -0.0, 3.8443], [-0.0, 1.92215, 5.76645], [1.92215, -0.0, 5.76645], [1.92215, 1.92215, 3.8443], [-0.0, -0.0, 7.6886], [-0.0, 1.92215, 9.61075], [1.92215, -0.0, 9.61075], [1.92215, 1.92215, 7.6886], [-0.0, 3.8443, -0.0], [-0.0, 5.76645, 1.92215], [1.92215, 3.8443, 1.92215], [1.92215, 5.76645, -0.0], [-0.0, 3.8443, 3.8443], [-0.0, 5.76645, 5.76645], [1.92215, 3.8443, 5.76645], [1.92215, 5.76645, 3.8443], [-0.0, 3.8443, 7.6886], [-0.0, 5.76645, 9.61075], [1.92215, 3.8443, 9.61075], [1.92215, 5.76645, 7.6886], [-0.0, 7.6886, -0.0], [-0.0, 9.61075, 1.92215], [1.92215, 7.6886, 1.92215], [1.92215, 9.61075, -0.0], [-0.0, 7.6886, 3.8443], [-0.0, 9.61075, 5.76645], [1.92215, 7.6886, 5.76645], [1.92215, 9.61075, 3.8443], [-0.0, 7.6886, 7.6886], [-0.0, 9.61075, 9.61075], [1.92215, 7.6886, 9.61075], [1.92215, 9.61075, 7.6886], [3.8443, -0.0, -0.0], [3.8443, 1.92215, 1.92215], [5.76645, -0.0, 1.92215], [5.76645, 1.92215, -0.0], [3.8443, -0.0, 3.8443], [3.8443, 1.92215, 5.76645], [5.76645, -0.0, 5.76645], [5.76645, 1.92215, 3.8443], [3.8443, -0.0, 7.6886], [3.8443, 1.92215, 9.61075], [5.76645, -0.0, 9.61075], [5.76645, 1.92215, 7.6886], [3.8443, 3.8443, -0.0], [3.8443, 5.76645, 1.92215], [5.76645, 3.8443, 1.92215], [5.76645, 5.76645, -0.0], [3.8443, 3.8443, 3.8443], [3.8443, 5.76645, 5.76645], [5.76645, 3.8443, 5.76645], [5.76645, 5.76645, 3.8443], [3.8443, 3.8443, 7.6886], [3.8443, 5.76645, 9.61075], [5.76645, 3.8443, 9.61075], [5.76645, 5.76645, 7.6886], [3.8443, 7.6886, -0.0], [3.8443, 9.61075, 1.92215], [5.76645, 7.6886, 1.92215], [5.76645, 9.61075, -0.0], [3.8443, 7.6886, 3.8443], [3.8443, 9.61075, 5.76645], [5.76645, 7.6886, 5.76645], [5.76645, 9.61075, 3.8443], [3.8443, 7.6886, 7.6886], [3.8443, 9.61075, 9.61075], [5.76645, 7.6886, 9.61075], [5.76645, 9.61075, 7.6886], [7.6886, -0.0, -0.0], [7.6886, 1.92215, 1.92215], [9.61075, -0.0, 1.92215], [9.61075, 1.92215, -0.0], [7.6886, -0.0, 3.8443], [7.6886, 1.92215, 5.76645], [9.61075, -0.0, 5.76645], [9.61075, 1.92215, 3.8443], [7.6886, -0.0, 7.6886], [7.6886, 1.92215, 9.61075], [9.61075, -0.0, 9.61075], [9.61075, 1.92215, 7.6886], [7.6886, 3.8443, -0.0], [7.6886, 5.76645, 1.92215], [9.61075, 3.8443, 1.92215], [9.61075, 5.76645, -0.0], [7.6886, 3.8443, 3.8443], [7.6886, 5.76645, 5.76645], [9.61075, 3.8443, 5.76645], [9.61075, 5.76645, 3.8443], [7.6886, 3.8443, 7.6886], [7.6886, 5.76645, 9.61075], [9.61075, 3.8443, 9.61075], [9.61075, 5.76645, 7.6886], [7.6886, 7.6886, -0.0], [7.6886, 9.61075, 1.92215], [9.61075, 7.6886, 1.92215], [9.61075, 9.61075, -0.0], [7.6886, 7.6886, 3.8443], [7.6886, 9.61075, 5.76645], [9.61075, 7.6886, 5.76645], [9.61075, 9.61075, 3.8443], [7.6886, 7.6886, 7.6886], [7.6886, 9.61075, 9.61075], [9.61075, 7.6886, 9.61075], [9.61075, 9.61075, 7.6886]]}}, {"cell": "grain with one Os", "site": "in place of one Ir, 12 neighbours at 2.70 Å and the next at 3.85", "energy_from_the_grain_eV": 0.0, "k_mesh": [6, 6, 6], "energy_eV": -1289910.6288052474, "stress_GPa": [[-0.082, -0.0, -0.0], [-0.0, -0.082, -0.0], [-0.0, -0.0, -0.082]], "total_site_moment_bohr_magnetons": 0.0, "start_made_by": "relaxation in the learned potential PET-OMat", "start_angstrom": {"symbols": ["Os", "Ir", "Ir", "Ir", "Ir", "Ir", "Ir", "Ir", "Ir", "Ir", "Ir", "Ir", "Ir", "Ir", "Ir", "Ir", "Ir", "Ir", "Ir", "Ir", "Ir", "Ir", "Ir", "Ir", "Ir", "Ir", "Ir", "Ir", "Ir", "Ir", "Ir", "Ir", "Ir", "Ir", "Ir", "Ir", "Ir", "Ir", "Ir", "Ir", "Ir", "Ir", "Ir", "Ir", "Ir", "Ir", "Ir", "Ir", "Ir", "Ir", "Ir", "Ir", "Ir", "Ir", "Ir", "Ir", "Ir", "Ir", "Ir", "Ir", "Ir", "Ir", "Ir", "Ir", "Ir", "Ir", "Ir", "Ir", "Ir", "Ir", "Ir", "Ir", "Ir", "Ir", "Ir", "Ir", "Ir", "Ir", "Ir", "Ir", "Ir", "Ir", "Ir", "Ir", "Ir", "Ir", "Ir", "Ir", "Ir", "Ir", "Ir", "Ir", "Ir", "Ir", "Ir", "Ir", "Ir", "Ir", "Ir", "Ir", "Ir", "Ir", "Ir", "Ir", "Ir", "Ir", "Ir", "Ir"], "cell": [[11.5329, 0.0, 0.0], [0.0, 11.5329, 0.0], [0.0, 0.0, 11.5329]], "positions": [[0.001142, 0.002503, 0.005775], [0.001142, 1.914564, 1.917836], [1.913203, 0.002503, 1.917836], [1.913203, 1.914564, 0.005775], [0.001142, 0.002503, 3.853991], [0.001142, 1.924351, 5.772225], [1.92299, 0.002503, 5.772225], [1.922714, 1.924075, 3.847904], [0.001142, 0.002503, 7.690459], [0.001142, 1.914564, 9.626614], [1.913203, 0.002503, 9.626614], [1.922714, 1.924075, 7.696547], [0.001142, 3.850719, 0.005775], [0.001142, 5.768953, 1.927623], [1.922714, 3.844632, 1.927347], [1.92299, 5.768953, 0.005775], [0.001142, 3.85301, 3.856282], [0.001142, 5.768953, 5.772225], [1.924405, 3.845653, 5.772225], [1.924405, 5.768953, 3.848925], [0.001142, 3.85301, 7.688168], [0.001142, 5.768953, 9.616827], [1.922714, 3.844632, 9.617103], [1.924405, 5.768953, 7.695525], [0.001142, 7.687187, 0.005775], [0.001142, 9.623342, 1.917836], [1.922714, 7.693275, 1.927347], [1.913203, 9.623342, 0.005775], [0.001142, 7.684896, 3.856282], [0.001142, 9.613555, 5.772225], [1.924405, 7.692253, 5.772225], [1.922714, 9.613831, 3.847904], [0.001142, 7.684896, 7.688168], [0.001142, 9.623342, 9.626614], [1.922714, 7.693275, 9.617103], [1.922714, 9.613831, 7.696547], [3.849358, 0.002503, 0.005775], [3.84327, 1.924075, 1.927347], [5.767592, 0.002503, 1.927623], [5.767592, 1.924351, 0.005775], [3.851649, 0.002503, 3.856282], [3.844292, 1.925766, 5.772225], [5.767592, 0.002503, 5.772225], [5.767592, 1.925766, 3.848925], [3.851649, 0.002503, 7.688168], [3.84327, 1.924075, 9.617103], [5.767592, 0.002503, 9.616827], [5.767592, 1.925766, 7.695525], [3.851649, 3.85301, 0.005775], [3.844292, 5.768953, 1.929038], [5.767592, 3.845653, 1.929038], [5.767592, 5.768953, 0.005775], [3.844831, 3.846192, 3.849464], [3.845869, 5.768953, 5.772225], [5.767592, 3.847231, 5.772225], [5.767592, 5.768953, 3.850503], [3.844831, 3.846192, 7.694986], [3.844292, 5.768953, 9.615412], [5.767592, 3.845653, 9.615412], [5.767592, 5.768953, 7.693948], [3.851649, 7.684896, 0.005775], [3.84327, 9.613831, 1.927347], [5.767592, 7.692253, 1.929038], [5.767592, 9.613555, 0.005775], [3.844831, 7.691714, 3.849464], [3.844292, 9.61214, 5.772225], [5.767592, 7.690676, 5.772225], [5.767592, 9.61214, 3.848925], [3.844831, 7.691714, 7.694986], [3.84327, 9.613831, 9.617103], [5.767592, 7.692253, 9.615412], [5.767592, 9.61214, 7.695525], [7.685826, 0.002503, 0.005775], [7.691913, 1.924075, 1.927347], [9.62198, 0.002503, 1.917836], [9.62198, 1.914564, 0.005775], [7.683534, 0.002503, 3.856282], [7.690891, 1.925766, 5.772225], [9.612193, 0.002503, 5.772225], [9.61247, 1.924075, 3.847904], [7.683534, 0.002503, 7.688168], [7.691913, 1.924075, 9.617103], [9.62198, 0.002503, 9.626614], [9.61247, 1.924075, 7.696547], [7.683534, 3.85301, 0.005775], [7.690891, 5.768953, 1.929038], [9.61247, 3.844632, 1.927347], [9.612193, 5.768953, 0.005775], [7.690353, 3.846192, 3.849464], [7.689314, 5.768953, 5.772225], [9.610778, 3.845653, 5.772225], [9.610778, 5.768953, 3.848925], [7.690353, 3.846192, 7.694986], [7.690891, 5.768953, 9.615412], [9.61247, 3.844632, 9.617103], [9.610778, 5.768953, 7.695525], [7.683534, 7.684896, 0.005775], [7.691913, 9.613831, 1.927347], [9.61247, 7.693275, 1.927347], [9.62198, 9.623342, 0.005775], [7.690353, 7.691714, 3.849464], [7.690891, 9.61214, 5.772225], [9.610778, 7.692253, 5.772225], [9.61247, 9.613831, 3.847904], [7.690353, 7.691714, 7.694986], [7.691913, 9.613831, 9.617103], [9.61247, 7.693275, 9.617103], [9.61247, 9.613831, 7.696547]]}, "relaxed_by_dft_angstrom": {"symbols": ["Os", "Ir", "Ir", "Ir", "Ir", "Ir", "Ir", "Ir", "Ir", "Ir", "Ir", "Ir", "Ir", "Ir", "Ir", "Ir", "Ir", "Ir", "Ir", "Ir", "Ir", "Ir", "Ir", "Ir", "Ir", "Ir", "Ir", "Ir", "Ir", "Ir", "Ir", "Ir", "Ir", "Ir", "Ir", "Ir", "Ir", "Ir", "Ir", "Ir", "Ir", "Ir", "Ir", "Ir", "Ir", "Ir", "Ir", "Ir", "Ir", "Ir", "Ir", "Ir", "Ir", "Ir", "Ir", "Ir", "Ir", "Ir", "Ir", "Ir", "Ir", "Ir", "Ir", "Ir", "Ir", "Ir", "Ir", "Ir", "Ir", "Ir", "Ir", "Ir", "Ir", "Ir", "Ir", "Ir", "Ir", "Ir", "Ir", "Ir", "Ir", "Ir", "Ir", "Ir", "Ir", "Ir", "Ir", "Ir", "Ir", "Ir", "Ir", "Ir", "Ir", "Ir", "Ir", "Ir", "Ir", "Ir", "Ir", "Ir", "Ir", "Ir", "Ir", "Ir", "Ir", "Ir", "Ir", "Ir"], "cell": [[11.5329, 0.0, 0.0], [0.0, 11.5329, 0.0], [0.0, 0.0, 11.5329]], "positions": [[0.001142, 0.002503, 0.005775], [0.001142, 1.914564, 1.917836], [1.913203, 0.002503, 1.917836], [1.913203, 1.914564, 0.005775], [0.001142, 0.002503, 3.853991], [0.001142, 1.924351, 5.772225], [1.92299, 0.002503, 5.772225], [1.922714, 1.924075, 3.847904], [0.001142, 0.002503, 7.690459], [0.001142, 1.914564, 9.626614], [1.913203, 0.002503, 9.626614], [1.922714, 1.924075, 7.696547], [0.001142, 3.850719, 0.005775], [0.001142, 5.768953, 1.927623], [1.922714, 3.844632, 1.927347], [1.92299, 5.768953, 0.005775], [0.001142, 3.85301, 3.856282], [0.001142, 5.768953, 5.772225], [1.924405, 3.845653, 5.772225], [1.924405, 5.768953, 3.848925], [0.001142, 3.85301, 7.688168], [0.001142, 5.768953, 9.616827], [1.922714, 3.844632, 9.617103], [1.924405, 5.768953, 7.695525], [0.001142, 7.687187, 0.005775], [0.001142, 9.623342, 1.917836], [1.922714, 7.693275, 1.927347], [1.913203, 9.623342, 0.005775], [0.001142, 7.684896, 3.856282], [0.001142, 9.613555, 5.772225], [1.924405, 7.692253, 5.772225], [1.922714, 9.613831, 3.847904], [0.001142, 7.684896, 7.688168], [0.001142, 9.623342, 9.626614], [1.922714, 7.693275, 9.617103], [1.922714, 9.613831, 7.696547], [3.849358, 0.002503, 0.005775], [3.84327, 1.924075, 1.927347], [5.767592, 0.002503, 1.927623], [5.767592, 1.924351, 0.005775], [3.851649, 0.002503, 3.856282], [3.844292, 1.925766, 5.772225], [5.767592, 0.002503, 5.772225], [5.767592, 1.925766, 3.848925], [3.851649, 0.002503, 7.688168], [3.84327, 1.924075, 9.617103], [5.767592, 0.002503, 9.616827], [5.767592, 1.925766, 7.695525], [3.851649, 3.85301, 0.005775], [3.844292, 5.768953, 1.929038], [5.767592, 3.845653, 1.929038], [5.767592, 5.768953, 0.005775], [3.844831, 3.846192, 3.849464], [3.845869, 5.768953, 5.772225], [5.767592, 3.847231, 5.772225], [5.767592, 5.768953, 3.850503], [3.844831, 3.846192, 7.694986], [3.844292, 5.768953, 9.615412], [5.767592, 3.845653, 9.615412], [5.767592, 5.768953, 7.693948], [3.851649, 7.684896, 0.005775], [3.84327, 9.613831, 1.927347], [5.767592, 7.692253, 1.929038], [5.767592, 9.613555, 0.005775], [3.844831, 7.691714, 3.849464], [3.844292, 9.61214, 5.772225], [5.767592, 7.690676, 5.772225], [5.767592, 9.61214, 3.848925], [3.844831, 7.691714, 7.694986], [3.84327, 9.613831, 9.617103], [5.767592, 7.692253, 9.615412], [5.767592, 9.61214, 7.695525], [7.685826, 0.002503, 0.005775], [7.691913, 1.924075, 1.927347], [9.621981, 0.002503, 1.917836], [9.621981, 1.914564, 0.005775], [7.683535, 0.002503, 3.856282], [7.690892, 1.925766, 5.772225], [9.612194, 0.002503, 5.772225], [9.61247, 1.924075, 3.847904], [7.683535, 0.002503, 7.688168], [7.691913, 1.924075, 9.617103], [9.621981, 0.002503, 9.626614], [9.61247, 1.924075, 7.696547], [7.683535, 3.85301, 0.005775], [7.690892, 5.768953, 1.929038], [9.61247, 3.844632, 1.927347], [9.612194, 5.768953, 0.005775], [7.690353, 3.846192, 3.849464], [7.689314, 5.768953, 5.772225], [9.610779, 3.845653, 5.772225], [9.610779, 5.768953, 3.848925], [7.690353, 3.846192, 7.694986], [7.690892, 5.768953, 9.615412], [9.61247, 3.844632, 9.617103], [9.610779, 5.768953, 7.695525], [7.683535, 7.684896, 0.005775], [7.691913, 9.613831, 1.927347], [9.61247, 7.693275, 1.927347], [9.621981, 9.623342, 0.005775], [7.690353, 7.691714, 3.849464], [7.690892, 9.61214, 5.772225], [9.610779, 7.692253, 5.772225], [9.61247, 9.613831, 3.847904], [7.690353, 7.691714, 7.694986], [7.691913, 9.613831, 9.617103], [9.61247, 7.693275, 9.617103], [9.61247, 9.613831, 7.696547]]}}, {"cell": "clean Σ5(210) tilt boundary", "k_mesh": [4, 4, 2], "energy_eV": -1051473.5005912539, "stress_GPa": [[4.3526, 0.0093, -0.1325], [0.0093, 4.9771, -0.5506], [-0.1325, -0.5506, -0.8542]], "total_site_moment_bohr_magnetons": 0.0, "start_made_by": "relaxation in the learned potential PET-OMat", "start_angstrom": {"symbols": ["Ir", "Ir", "Ir", "Ir", "Ir", "Ir", "Ir", "Ir", "Ir", "Ir", "Ir", "Ir", "Ir", "Ir", "Ir", "Ir", "Ir", "Ir", "Ir", "Ir", "Ir", "Ir", "Ir", "Ir", "Ir", "Ir", "Ir", "Ir", "Ir", "Ir", "Ir", "Ir", "Ir", "Ir", "Ir", "Ir", "Ir", "Ir", "Ir", "Ir", "Ir", "Ir", "Ir", "Ir", "Ir", "Ir", "Ir", "Ir", "Ir", "Ir", "Ir", "Ir", "Ir", "Ir", "Ir", "Ir", "Ir", "Ir", "Ir", "Ir", "Ir", "Ir", "Ir", "Ir", "Ir", "Ir", "Ir", "Ir", "Ir", "Ir", "Ir", "Ir", "Ir", "Ir", "Ir", "Ir", "Ir", "Ir", "Ir", "Ir", "Ir", "Ir", "Ir", "Ir", "Ir", "Ir", "Ir", "Ir"], "cell": [[7.6886, 0.0, 0.0], [0.0, 8.596116, 0.0], [1.890114, -0.787977, 19.69206]], "positions": [[5.745089, 3.503248, 15.555771], [5.747424, 0.955729, 16.19717], [3.823644, 2.66085, 17.117439], [3.823365, 0.11737, 18.029207], [5.74536, 1.806899, 18.804414], [9.588914, -0.77176, 19.70333], [1.931605, 1.735617, 0.910186], [3.853599, 3.425146, 1.685393], [3.85332, 0.881667, 2.597161], [1.929541, 2.586787, 3.51743], [1.931875, 0.039269, 4.158829], [3.830864, 1.742707, 14.346239], [5.760221, 3.463011, 13.145209], [1.914911, 0.926556, 12.472252], [3.837182, 2.613787, 11.614304], [3.838353, 0.076797, 10.681749], [1.916332, 1.771258, 9.8573], [3.838612, 3.46572, 9.032851], [3.839782, 0.92873, 8.100296], [5.762053, 2.61596, 7.242348], [1.916743, 0.079505, 6.569391], [3.8461, 1.79981, 5.368361], [7.667239, 7.801306, 15.555771], [7.669574, 5.253787, 16.19717], [5.745794, 6.958908, 17.117439], [5.745515, 4.415428, 18.029207], [7.66751, 6.104957, 18.804414], [3.822464, 3.526299, 19.70333], [3.853755, 6.033675, 0.910186], [5.775749, 7.723204, 1.685393], [5.77547, 5.179725, 2.597161], [3.851691, 6.884845, 3.51743], [3.854025, 4.337327, 4.158829], [5.753014, 6.040765, 14.346239], [7.682371, 7.761069, 13.145209], [3.837061, 5.224614, 12.472252], [5.759332, 6.911845, 11.614304], [5.760503, 4.374855, 10.681749], [3.838482, 6.069316, 9.8573], [5.760762, 7.763778, 9.032851], [5.761932, 5.226788, 8.100296], [7.684203, 6.914018, 7.242348], [3.838893, 4.377563, 6.569391], [5.76825, 6.097868, 5.368361], [1.900789, 3.503248, 15.555771], [1.903124, 0.955729, 16.19717], [7.667944, 2.66085, 17.117439], [7.667665, 0.11737, 18.029207], [1.90106, 1.806899, 18.804414], [5.744614, -0.77176, 19.70333], [5.775905, 1.735617, 0.910186], [7.697899, 3.425146, 1.685393], [7.69762, 0.881667, 2.597161], [5.773841, 2.586787, 3.51743], [5.776175, 0.039269, 4.158829], [7.675164, 1.742707, 14.346239], [1.915921, 3.463011, 13.145209], [5.759211, 0.926556, 12.472252], [7.681482, 2.613787, 11.614304], [7.682653, 0.076797, 10.681749], [5.760632, 1.771258, 9.8573], [7.682912, 3.46572, 9.032851], [7.684082, 0.92873, 8.100296], [1.917753, 2.61596, 7.242348], [5.761043, 0.079505, 6.569391], [7.6904, 1.79981, 5.368361], [3.822939, 7.801306, 15.555771], [3.825274, 5.253787, 16.19717], [1.901494, 6.958908, 17.117439], [1.901215, 4.415428, 18.029207], [3.82321, 6.104957, 18.804414], [7.666764, 3.526299, 19.70333], [7.698055, 6.033675, 0.910186], [1.931449, 7.723204, 1.685393], [1.93117, 5.179725, 2.597161], [7.695991, 6.884845, 3.51743], [7.698325, 4.337327, 4.158829], [1.908714, 6.040765, 14.346239], [3.838071, 7.761069, 13.145209], [7.681361, 5.224614, 12.472252], [1.915032, 6.911845, 11.614304], [1.916203, 4.374855, 10.681749], [7.682782, 6.069316, 9.8573], [1.916462, 7.763778, 9.032851], [1.917632, 5.226788, 8.100296], [3.839903, 6.914018, 7.242348], [7.683193, 4.377563, 6.569391], [1.92395, 6.097868, 5.368361]]}, "relaxed_by_dft_angstrom": {"symbols": ["Ir", "Ir", "Ir", "Ir", "Ir", "Ir", "Ir", "Ir", "Ir", "Ir", "Ir", "Ir", "Ir", "Ir", "Ir", "Ir", "Ir", "Ir", "Ir", "Ir", "Ir", "Ir", "Ir", "Ir", "Ir", "Ir", "Ir", "Ir", "Ir", "Ir", "Ir", "Ir", "Ir", "Ir", "Ir", "Ir", "Ir", "Ir", "Ir", "Ir", "Ir", "Ir", "Ir", "Ir", "Ir", "Ir", "Ir", "Ir", "Ir", "Ir", "Ir", "Ir", "Ir", "Ir", "Ir", "Ir", "Ir", "Ir", "Ir", "Ir", "Ir", "Ir", "Ir", "Ir", "Ir", "Ir", "Ir", "Ir", "Ir", "Ir", "Ir", "Ir", "Ir", "Ir", "Ir", "Ir", "Ir", "Ir", "Ir", "Ir", "Ir", "Ir", "Ir", "Ir", "Ir", "Ir", "Ir", "Ir"], "cell": [[7.6886, 0.0, 0.0], [0.0, 8.596116, 0.0], [1.890114, -0.787977, 19.69206]], "positions": [[5.74507, 3.507151, 15.552543], [5.747005, 0.956034, 16.211395], [3.823816, 2.675228, 17.130633], [3.823173, 0.119091, 18.03017], [5.745044, 1.812595, 18.803664], [9.588914, -0.771759, 19.70333], [1.93192, 1.729922, 0.910936], [3.853791, 3.423425, 1.68443], [3.853148, 0.867288, 2.583967], [1.929959, 2.586482, 3.503205], [1.931894, 0.035366, 4.162057], [3.831095, 1.735178, 14.336162], [5.760134, 3.450643, 13.148311], [1.9144, 0.919624, 12.457436], [3.837119, 2.622709, 11.604818], [3.838188, 0.066675, 10.683471], [1.916332, 1.771258, 9.8573], [3.838776, 3.475842, 9.031129], [3.839846, 0.919807, 8.109782], [5.762564, 2.622892, 7.257164], [1.91683, 0.091873, 6.566289], [3.84587, 1.807338, 5.378438], [7.66722, 7.805209, 15.552543], [7.669155, 5.254092, 16.211395], [5.745966, 6.973286, 17.130633], [5.745323, 4.417149, 18.03017], [7.667194, 6.110653, 18.803664], [3.822464, 3.526299, 19.70333], [3.85407, 6.02798, 0.910936], [5.775941, 7.721483, 1.68443], [5.775298, 5.165346, 2.583967], [3.852109, 6.88454, 3.503205], [3.854044, 4.333424, 4.162057], [5.753245, 6.033236, 14.336162], [7.682284, 7.748701, 13.148311], [3.83655, 5.217682, 12.457436], [5.759269, 6.920767, 11.604818], [5.760338, 4.364733, 10.683471], [3.838482, 6.069316, 9.8573], [5.760926, 7.7739, 9.031129], [5.761996, 5.217865, 8.109782], [7.684714, 6.92095, 7.257164], [3.83898, 4.389931, 6.566289], [5.76802, 6.105396, 5.378438], [1.90077, 3.507151, 15.552543], [1.902705, 0.956034, 16.211395], [7.668116, 2.675228, 17.130633], [7.667473, 0.119091, 18.03017], [1.900744, 1.812595, 18.803664], [5.744614, -0.771759, 19.70333], [5.77622, 1.729922, 0.910936], [7.698091, 3.423425, 1.68443], [7.697448, 0.867288, 2.583967], [5.774259, 2.586482, 3.503205], [5.776194, 0.035366, 4.162057], [7.675395, 1.735178, 14.336162], [1.915834, 3.450643, 13.148311], [5.7587, 0.919624, 12.457436], [7.681419, 2.622709, 11.604818], [7.682488, 0.066675, 10.683471], [5.760632, 1.771258, 9.8573], [7.683076, 3.475842, 9.031129], [7.684146, 0.919807, 8.109782], [1.918264, 2.622892, 7.257164], [5.76113, 0.091873, 6.566289], [7.69017, 1.807338, 5.378438], [3.82292, 7.805209, 15.552543], [3.824855, 5.254092, 16.211395], [1.901666, 6.973286, 17.130633], [1.901023, 4.417149, 18.03017], [3.822894, 6.110653, 18.803664], [7.666764, 3.526299, 19.70333], [7.69837, 6.02798, 0.910936], [1.931641, 7.721483, 1.68443], [1.930998, 5.165346, 2.583967], [7.696409, 6.88454, 3.503205], [7.698344, 4.333424, 4.162057], [1.908945, 6.033236, 14.336162], [3.837984, 7.748701, 13.148311], [7.68085, 5.217682, 12.457436], [1.914969, 6.920767, 11.604818], [1.916038, 4.364733, 10.683471], [7.682782, 6.069316, 9.8573], [1.916626, 7.7739, 9.031129], [1.917696, 5.217865, 8.109782], [3.840414, 6.92095, 7.257164], [7.68328, 4.389931, 6.566289], [1.92372, 6.105396, 5.378438]]}}, {"cell": "Σ5(210) tilt boundary with one Os", "site": "in place of one Ir, 0.0 Å from site 7, 12 neighbours at 2.58–2.80 Å and the next at 3.78", "energy_from_the_grain_eV": -0.049, "k_mesh": [4, 4, 2], "energy_eV": -1050922.4700111286, "stress_GPa": [[4.3846, 0.0118, -0.1291], [0.0118, 4.9235, -0.6369], [-0.1291, -0.6369, -0.7542]], "total_site_moment_bohr_magnetons": 0.0, "start_made_by": "relaxation in the learned potential PET-OMat", "start_angstrom": {"symbols": ["Ir", "Ir", "Ir", "Ir", "Ir", "Ir", "Ir", "Ir", "Ir", "Ir", "Ir", "Ir", "Ir", "Ir", "Ir", "Ir", "Ir", "Ir", "Os", "Ir", "Ir", "Ir", "Ir", "Ir", "Ir", "Ir", "Ir", "Ir", "Ir", "Ir", "Ir", "Ir", "Ir", "Ir", "Ir", "Ir", "Ir", "Ir", "Ir", "Ir", "Ir", "Ir", "Ir", "Ir", "Ir", "Ir", "Ir", "Ir", "Ir", "Ir", "Ir", "Ir", "Ir", "Ir", "Ir", "Ir", "Ir", "Ir", "Ir", "Ir", "Ir", "Ir", "Ir", "Ir", "Ir", "Ir", "Ir", "Ir", "Ir", "Ir", "Ir", "Ir", "Ir", "Ir", "Ir", "Ir", "Ir", "Ir", "Ir", "Ir", "Ir", "Ir", "Ir", "Ir", "Ir", "Ir", "Ir", "Ir"], "cell": [[7.6886, 0.0, 0.0], [0.0, 8.596116, 0.0], [1.890114, -0.787977, 19.69206]], "positions": [[5.746849, 3.496181, 15.556578], [5.748743, 0.9484, 16.21683], [3.825768, 2.665467, 17.135222], [3.825065, 0.106579, 18.031823], [5.746815, 1.800424, 18.808476], [9.590565, -0.783152, 19.708712], [1.933706, 1.717185, 0.916213], [3.855739, 3.410247, 1.690029], [3.855029, 0.853485, 2.584868], [1.934649, 2.575691, 3.513651], [1.93528, 0.02004, 4.163426], [3.830033, 1.73993, 14.344726], [5.757716, 3.469281, 13.152073], [1.913329, 0.934878, 12.461333], [3.835359, 2.642378, 11.607208], [3.836217, 0.094334, 10.676363], [1.91908, 1.787291, 9.858325], [3.836722, 3.477397, 9.028581], [3.83812, 0.938039, 8.083129], [5.754834, 2.634051, 7.275705], [1.908665, 0.115114, 6.570969], [3.843348, 1.803413, 5.414317], [7.668858, 7.793606, 15.556238], [7.67104, 5.246001, 16.217374], [5.74824, 6.962712, 17.135504], [5.74734, 4.404455, 18.034537], [7.669115, 6.098087, 18.808168], [3.823871, 3.513996, 19.709478], [3.856066, 6.014572, 0.916418], [5.778115, 7.707604, 1.686759], [5.778208, 5.152894, 2.589669], [3.854078, 6.874794, 3.510479], [3.855999, 4.321597, 4.168996], [5.753647, 6.038146, 14.350554], [7.680045, 7.769712, 13.151628], [3.834817, 5.236877, 12.463902], [5.757506, 6.941875, 11.605426], [5.755184, 4.38353, 10.686667], [3.836479, 6.094564, 9.871052], [5.746873, 7.803958, 9.03064], [5.755558, 5.23713, 8.11542], [7.682614, 6.938643, 7.278776], [3.836366, 4.405069, 6.569391], [5.765772, 6.116047, 5.396692], [1.902584, 3.496174, 15.556668], [1.90448, 0.948343, 16.216784], [7.66978, 2.665049, 17.135302], [7.669341, 0.107082, 18.033723], [1.902884, 1.799985, 18.807032], [5.746083, -0.783753, 19.707418], [5.778392, 1.717294, 0.916359], [7.700185, 3.410155, 1.688084], [7.699398, 0.85595, 2.589027], [5.773343, 2.575989, 3.513387], [5.776709, 0.020593, 4.163467], [7.673984, 1.741435, 14.349017], [1.913556, 3.469249, 13.152007], [5.756174, 0.934886, 12.461529], [7.679716, 2.644255, 11.612659], [7.680374, 0.085802, 10.68449], [5.753941, 1.787259, 9.858156], [7.68103, 3.497399, 9.030245], [7.682395, 0.939575, 8.114333], [1.92229, 2.634057, 7.275322], [5.76447, 0.115176, 6.571302], [7.687831, 1.818028, 5.39853], [3.824831, 7.79176, 15.557935], [3.826486, 5.245307, 16.21721], [1.902969, 6.962917, 17.135436], [1.902865, 4.404811, 18.034357], [3.824826, 6.098048, 18.807944], [7.668608, 3.514024, 19.709513], [7.700375, 6.014812, 0.916412], [1.933416, 7.70767, 1.686618], [1.932062, 5.152818, 2.589539], [7.698116, 6.87408, 3.510899], [7.700493, 4.313797, 4.168494], [1.905967, 6.038441, 14.349739], [3.835557, 7.771752, 13.155916], [7.678949, 5.234762, 12.465938], [1.913237, 6.941735, 11.605393], [1.917232, 4.383481, 10.686583], [7.680863, 6.079869, 9.870161], [1.926448, 7.80387, 9.030386], [1.920107, 5.237086, 8.115339], [3.838374, 6.947146, 7.269723], [7.680702, 4.429935, 6.569088], [1.922026, 6.115288, 5.396051]]}, "relaxed_by_dft_angstrom": {"symbols": ["Ir", "Ir", "Ir", "Ir", "Ir", "Ir", "Ir", "Ir", "Ir", "Ir", "Ir", "Ir", "Ir", "Ir", "Ir", "Ir", "Ir", "Ir", "Os", "Ir", "Ir", "Ir", "Ir", "Ir", "Ir", "Ir", "Ir", "Ir", "Ir", "Ir", "Ir", "Ir", "Ir", "Ir", "Ir", "Ir", "Ir", "Ir", "Ir", "Ir", "Ir", "Ir", "Ir", "Ir", "Ir", "Ir", "Ir", "Ir", "Ir", "Ir", "Ir", "Ir", "Ir", "Ir", "Ir", "Ir", "Ir", "Ir", "Ir", "Ir", "Ir", "Ir", "Ir", "Ir", "Ir", "Ir", "Ir", "Ir", "Ir", "Ir", "Ir", "Ir", "Ir", "Ir", "Ir", "Ir", "Ir", "Ir", "Ir", "Ir", "Ir", "Ir", "Ir", "Ir", "Ir", "Ir", "Ir", "Ir"], "cell": [[7.6886, 0.0, 0.0], [0.0, 8.596116, 0.0], [1.890114, -0.787977, 19.69206]], "positions": [[5.744978, 3.491014, 15.558385], [5.747141, 0.943922, 16.216387], [3.824584, 2.662917, 17.136145], [3.823724, 0.102292, 18.030833], [5.745758, 1.796007, 18.807847], [9.589661, -0.786767, 19.708867], [1.932774, 1.712706, 0.915074], [3.854434, 3.404936, 1.689875], [3.853817, 0.850702, 2.586816], [1.931713, 2.572138, 3.510321], [1.932592, 0.017454, 4.164263], [3.83047, 1.74263, 14.345471], [5.760686, 3.473918, 13.15292], [1.913745, 0.939495, 12.459919], [3.836356, 2.647695, 11.604881], [3.83748, 0.100154, 10.670862], [1.920989, 1.792941, 9.855707], [3.837987, 3.483469, 9.030205], [3.839054, 0.942801, 8.078028], [5.755988, 2.636953, 7.273912], [1.916874, 0.117473, 6.574355], [3.84421, 1.800136, 5.411201], [7.667792, 7.788082, 15.557858], [7.669522, 5.242605, 16.216272], [5.747283, 6.960238, 17.136533], [5.746024, 4.400001, 18.034743], [7.668, 6.093429, 18.808303], [3.822879, 3.510551, 19.710381], [3.854773, 6.010598, 0.915956], [5.777241, 7.702661, 1.687921], [5.775353, 5.149961, 2.591123], [3.852661, 6.869191, 3.50923], [3.855225, 4.311131, 4.172053], [5.755456, 6.037689, 14.349464], [7.68148, 7.775673, 13.152679], [3.835782, 5.242616, 12.464069], [5.757855, 6.946966, 11.605669], [5.7562, 4.389168, 10.68695], [3.837505, 6.097646, 9.869702], [5.750668, 7.808797, 9.032482], [5.756394, 5.243529, 8.113502], [7.683749, 6.942853, 7.274532], [3.838113, 4.408768, 6.572013], [5.766844, 6.118747, 5.399213], [1.902789, 3.49098, 15.558473], [1.903476, 0.944128, 16.216701], [7.668547, 2.662826, 17.135679], [7.668387, 0.103353, 18.033263], [1.901475, 1.795446, 18.807322], [5.745118, -0.787189, 19.709005], [5.776898, 1.712545, 0.914968], [7.698834, 3.406062, 1.688624], [7.698231, 0.853481, 2.588175], [5.773758, 2.572246, 3.510189], [5.777414, 0.017898, 4.164176], [7.675012, 1.74324, 14.349264], [1.913599, 3.474095, 13.152953], [5.758142, 0.939457, 12.45968], [7.680804, 2.652048, 11.611784], [7.681771, 0.090832, 10.684674], [5.754136, 1.792905, 9.855829], [7.682208, 3.503716, 9.029201], [7.683289, 0.946402, 8.11419], [1.923073, 2.63718, 7.27367], [5.759642, 0.116976, 6.574354], [7.688852, 1.811104, 5.403221], [3.824258, 7.784628, 15.558563], [3.825344, 5.241647, 16.216685], [1.901661, 6.959761, 17.135457], [1.901731, 4.400363, 18.034649], [3.823509, 6.09349, 18.807839], [7.667709, 3.51071, 19.710026], [7.699099, 6.0099, 0.918133], [1.931723, 7.702858, 1.687579], [1.932414, 5.149981, 2.591215], [7.696888, 6.869734, 3.509682], [7.699494, 4.310159, 4.170583], [1.905795, 6.037713, 14.350656], [3.83715, 7.781646, 13.156898], [7.680263, 5.23855, 12.465009], [1.914908, 6.946982, 11.60548], [1.918459, 4.389234, 10.6869], [7.68177, 6.086386, 9.868821], [1.925332, 7.808809, 9.032291], [1.921329, 5.24333, 8.113307], [3.83941, 6.951783, 7.268559], [7.682225, 4.434414, 6.569819], [1.923127, 6.118223, 5.399367]]}}, {"cell": "Σ5(210) tilt boundary with one Os", "site": "in place of one Ir, 0.1 Å from site 2, 10 neighbours at 2.39–2.88 Å and the next at 3.69", "energy_from_the_grain_eV": -0.032, "k_mesh": [4, 4, 2], "energy_eV": -1050922.4533183202, "stress_GPa": [[4.3275, 0.0083, -0.1267], [0.0083, 4.8549, -0.5997], [-0.1267, -0.5997, -0.6769]], "total_site_moment_bohr_magnetons": 0.0, "start_made_by": "relaxation in the learned potential PET-OMat", "start_angstrom": {"symbols": ["Ir", "Ir", "Ir", "Ir", "Ir", "Ir", "Ir", "Ir", "Ir", "Ir", "Ir", "Ir", "Ir", "Ir", "Ir", "Ir", "Ir", "Ir", "Ir", "Ir", "Ir", "Ir", "Ir", "Ir", "Ir", "Ir", "Ir", "Ir", "Ir", "Ir", "Ir", "Ir", "Ir", "Ir", "Ir", "Ir", "Ir", "Ir", "Ir", "Ir", "Ir", "Ir", "Ir", "Ir", "Ir", "Ir", "Ir", "Ir", "Ir", "Ir", "Ir", "Ir", "Ir", "Ir", "Ir", "Ir", "Ir", "Ir", "Ir", "Ir", "Ir", "Ir", "Ir", "Ir", "Ir", "Ir", "Ir", "Ir", "Ir", "Ir", "Ir", "Ir", "Ir", "Ir", "Ir", "Ir", "Ir", "Ir", "Os", "Ir", "Ir", "Ir", "Ir", "Ir", "Ir", "Ir", "Ir", "Ir"], "cell": [[7.6886, 0.0, 0.0], [0.0, 8.596116, 0.0], [1.890114, -0.787977, 19.69206]], "positions": [[5.748568, 3.542203, 15.556319], [5.74808, 0.983193, 16.219819], [3.825358, 2.705207, 17.13578], [3.824731, 0.155129, 18.042109], [5.747037, 1.846815, 18.809884], [9.59017, -0.740045, 19.708733], [1.933551, 1.762948, 0.918122], [3.855531, 3.456511, 1.692684], [3.854976, 0.895818, 2.590876], [1.931802, 2.613321, 3.506297], [1.933067, 0.070442, 4.167395], [3.830762, 1.73531, 14.319863], [5.754074, 3.411181, 13.151962], [1.923367, 0.881346, 12.477513], [3.835364, 2.580869, 11.606579], [3.836265, 0.029887, 10.708188], [1.914057, 1.736182, 9.862599], [3.83697, 3.441486, 9.040747], [3.838048, 0.893291, 8.109115], [5.763026, 2.594115, 7.264935], [1.912541, 0.056153, 6.571431], [3.845488, 1.80963, 5.376796], [7.668406, 7.84212, 15.560067], [7.670599, 5.284353, 16.223079], [5.74837, 7.006341, 17.140666], [5.746257, 4.451956, 18.035948], [7.668796, 6.14391, 18.812568], [3.823858, 3.558669, 19.708084], [3.856319, 6.0612, 0.917274], [5.777532, 7.754286, 1.694525], [5.776638, 5.194008, 2.590786], [3.85364, 6.912013, 3.509946], [3.855071, 4.367622, 4.167689], [5.755968, 6.023893, 14.304294], [7.679986, 7.712524, 13.160865], [3.834502, 5.197944, 12.475634], [5.744727, 6.897547, 11.638237], [5.757787, 4.33409, 10.693172], [3.836605, 6.033231, 9.859038], [5.759518, 7.743367, 9.043625], [5.758734, 5.188465, 8.120679], [7.682995, 6.893535, 7.262266], [3.836526, 4.358177, 6.57335], [5.767461, 6.105991, 5.372876], [1.900032, 3.542423, 15.556534], [1.904591, 0.983261, 16.219691], [7.669607, 2.705987, 17.13754], [7.669107, 0.153489, 18.039261], [1.901974, 1.846819, 18.809862], [5.745956, -0.740019, 19.708915], [5.777712, 1.763273, 0.918314], [7.699607, 3.456164, 1.692626], [7.698615, 0.895721, 2.590639], [5.775475, 2.614313, 3.510764], [5.777439, 0.071208, 4.167768], [7.675061, 1.735658, 14.324194], [1.917024, 3.410893, 13.151924], [5.746033, 0.881574, 12.477693], [7.679678, 2.604669, 11.605832], [7.680474, 0.030534, 10.697805], [5.75904, 1.736154, 9.862829], [7.681176, 3.44229, 9.037786], [7.682412, 0.886141, 8.123227], [1.91423, 2.594241, 7.26446], [5.760528, 0.055806, 6.571731], [7.690233, 1.809443, 5.373599], [3.824565, 7.841126, 15.540646], [3.826237, 5.283122, 16.221679], [1.902234, 7.006435, 17.140319], [1.903435, 4.451957, 18.035982], [3.824404, 6.144695, 18.80957], [7.668152, 3.558012, 19.708653], [7.699319, 6.06107, 0.917318], [1.933243, 7.753924, 1.693128], [1.932732, 5.19464, 2.590577], [7.697847, 6.912166, 3.509637], [7.69976, 4.368005, 4.166215], [1.906992, 6.023662, 14.303961], [3.836209, 7.701408, 13.149995], [7.679044, 5.188689, 12.454023], [1.926438, 6.897782, 11.638018], [1.91475, 4.333699, 10.693196], [7.681134, 6.0297, 9.841636], [1.914167, 7.743449, 9.043168], [1.917388, 5.188246, 8.120996], [3.838465, 6.894788, 7.269725], [7.680879, 4.356869, 6.570368], [1.924304, 6.10621, 5.371532]]}, "relaxed_by_dft_angstrom": {"symbols": ["Ir", "Ir", "Ir", "Ir", "Ir", "Ir", "Ir", "Ir", "Ir", "Ir", "Ir", "Ir", "Ir", "Ir", "Ir", "Ir", "Ir", "Ir", "Ir", "Ir", "Ir", "Ir", "Ir", "Ir", "Ir", "Ir", "Ir", "Ir", "Ir", "Ir", "Ir", "Ir", "Ir", "Ir", "Ir", "Ir", "Ir", "Ir", "Ir", "Ir", "Ir", "Ir", "Ir", "Ir", "Ir", "Ir", "Ir", "Ir", "Ir", "Ir", "Ir", "Ir", "Ir", "Ir", "Ir", "Ir", "Ir", "Ir", "Ir", "Ir", "Ir", "Ir", "Ir", "Ir", "Ir", "Ir", "Ir", "Ir", "Ir", "Ir", "Ir", "Ir", "Ir", "Ir", "Ir", "Ir", "Ir", "Ir", "Os", "Ir", "Ir", "Ir", "Ir", "Ir", "Ir", "Ir", "Ir", "Ir"], "cell": [[7.6886, 0.0, 0.0], [0.0, 8.596116, 0.0], [1.890114, -0.787977, 19.69206]], "positions": [[5.74992, 3.547936, 15.557758], [5.744006, 0.986531, 16.214794], [3.824072, 2.709352, 17.135505], [3.823603, 0.162009, 18.04109], [5.74541, 1.852568, 18.810466], [9.5894, -0.735136, 19.707237], [1.932327, 1.769704, 0.918419], [3.854257, 3.463574, 1.693181], [3.853832, 0.900219, 2.590368], [1.931118, 2.617537, 3.50621], [1.9328, 0.078067, 4.16805], [3.832417, 1.726588, 14.311554], [5.755094, 3.40922, 13.152758], [1.926886, 0.879384, 12.480238], [3.836313, 2.574827, 11.609483], [3.837284, 0.024162, 10.71128], [1.914397, 1.73074, 9.864699], [3.838003, 3.432329, 9.040895], [3.83889, 0.884589, 8.114761], [5.763396, 2.589004, 7.265623], [1.914096, 0.048178, 6.572723], [3.847159, 1.807731, 5.37037], [7.667402, 7.853259, 15.559612], [7.668975, 5.286815, 16.218998], [5.74781, 7.009382, 17.13672], [5.745069, 4.458492, 18.037412], [7.667702, 6.150788, 18.81302], [3.822854, 3.564176, 19.707288], [3.855271, 6.06843, 0.917661], [5.776459, 7.761435, 1.694929], [5.776239, 5.199315, 2.591258], [3.852165, 6.916134, 3.508881], [3.854422, 4.375682, 4.166857], [5.756761, 6.021559, 14.303451], [7.681439, 7.707721, 13.161867], [3.835627, 5.195278, 12.479629], [5.745597, 6.888976, 11.641081], [5.759051, 4.326955, 10.693173], [3.837609, 6.028706, 9.860679], [5.760648, 7.736036, 9.045318], [5.758296, 5.18177, 8.122475], [7.683969, 6.889082, 7.262754], [3.837734, 4.349302, 6.573858], [5.768268, 6.101615, 5.366163], [1.896857, 3.547717, 15.557856], [1.905842, 0.986316, 16.214774], [7.668489, 2.710424, 17.139729], [7.667929, 0.159601, 18.040534], [1.901341, 1.852655, 18.810621], [5.745141, -0.73497, 19.707583], [5.776919, 1.770187, 0.919272], [7.698545, 3.462755, 1.693608], [7.697693, 0.900597, 2.591677], [5.773777, 2.618309, 3.508975], [5.776304, 0.078632, 4.168385], [7.676405, 1.732109, 14.318749], [1.918788, 3.409172, 13.152945], [5.744387, 0.879337, 12.480824], [7.680724, 2.595192, 11.615472], [7.681523, 0.023024, 10.697401], [5.760588, 1.730534, 9.864927], [7.682157, 3.433881, 9.041911], [7.683074, 0.880801, 8.124236], [1.915757, 2.589336, 7.265728], [5.761309, 0.0476, 6.572954], [7.691804, 1.805305, 5.361264], [3.823829, 7.845602, 15.535658], [3.824984, 5.284901, 16.220338], [1.900444, 7.009236, 17.135993], [1.902195, 4.458763, 18.037274], [3.823309, 6.152507, 18.809264], [7.667321, 3.562858, 19.708568], [7.69824, 6.068125, 0.917896], [1.93195, 7.761032, 1.693702], [1.9309, 5.19942, 2.590123], [7.696967, 6.916142, 3.509619], [7.698955, 4.375092, 4.167637], [1.909057, 6.021639, 14.303707], [3.836353, 7.693418, 13.148458], [7.680157, 5.18825, 12.455366], [1.926848, 6.88894, 11.640724], [1.915609, 4.326789, 10.693296], [7.681875, 6.025175, 9.84482], [1.915077, 7.736138, 9.045091], [1.919456, 5.181827, 8.122795], [3.839327, 6.890863, 7.267473], [7.682108, 4.348983, 6.572565], [1.926471, 6.101696, 5.365408]]}}, {"cell": "Σ5(210) tilt boundary with one Os", "site": "in place of one Ir, 0.0 Å from site 8, with like sites only 2.69 Å apart, 12 neighbours at 2.63–2.74 Å and the next at 3.79", "energy_from_the_grain_eV": 0.018, "k_mesh": [4, 4, 2], "energy_eV": -1050922.4033230061, "stress_GPa": [[4.3739, 0.0094, -0.1337], [0.0094, 4.9808, -0.5847], [-0.1337, -0.5847, -0.7942]], "total_site_moment_bohr_magnetons": 0.0, "start_made_by": "relaxation in the learned potential PET-OMat", "start_angstrom": {"symbols": ["Ir", "Ir", "Ir", "Ir", "Ir", "Ir", "Ir", "Ir", "Ir", "Ir", "Ir", "Ir", "Ir", "Ir", "Ir", "Ir", "Ir", "Ir", "Ir", "Ir", "Ir", "Ir", "Ir", "Ir", "Ir", "Ir", "Ir", "Ir", "Ir", "Ir", "Ir", "Ir", "Ir", "Ir", "Ir", "Ir", "Ir", "Os", "Ir", "Ir", "Ir", "Ir", "Ir", "Ir", "Ir", "Ir", "Ir", "Ir", "Ir", "Ir", "Ir", "Ir", "Ir", "Ir", "Ir", "Ir", "Ir", "Ir", "Ir", "Ir", "Ir", "Ir", "Ir", "Ir", "Ir", "Ir", "Ir", "Ir", "Ir", "Ir", "Ir", "Ir", "Ir", "Ir", "Ir", "Ir", "Ir", "Ir", "Ir", "Ir", "Ir", "Ir", "Ir", "Ir", "Ir", "Ir", "Ir", "Ir"], "cell": [[7.6886, 0.0, 0.0], [0.0, 8.596116, 0.0], [1.890114, -0.787977, 19.69206]], "positions": [[5.745815, 3.549463, 15.561454], [5.748238, 0.983951, 16.2162], [3.823937, 2.703409, 17.137351], [3.824414, 0.150245, 18.037523], [5.746508, 1.843629, 18.809473], [9.589549, -0.742334, 19.708623], [1.933125, 1.76057, 0.917763], [3.855326, 3.453836, 1.693617], [3.85468, 0.893967, 2.590104], [1.931633, 2.612948, 3.509666], [1.933236, 0.06768, 4.165715], [3.831697, 1.738283, 14.328668], [5.75838, 3.401709, 13.15353], [1.91322, 0.884129, 12.468444], [3.842581, 2.602956, 11.607617], [3.83768, 0.03537, 10.691675], [1.914769, 1.742901, 9.858282], [3.846932, 3.451952, 9.048983], [3.839316, 0.891444, 8.120091], [5.761156, 2.594125, 7.262361], [1.914812, 0.057548, 6.570569], [3.845183, 1.808156, 5.375876], [7.668514, 7.83886, 15.554926], [7.666998, 5.280735, 16.220238], [5.747178, 7.003479, 17.138769], [5.746621, 4.448892, 18.042502], [7.669267, 6.141936, 18.810956], [3.822908, 3.554872, 19.709853], [3.855366, 6.057937, 0.91662], [5.77732, 7.752388, 1.692125], [5.77645, 5.193839, 2.592154], [3.850733, 6.911145, 3.508432], [3.856637, 4.367366, 4.168575], [5.75287, 6.029358, 14.324636], [7.675749, 7.71404, 13.151149], [3.838143, 5.189066, 12.451545], [5.757928, 6.875049, 11.607033], [5.758695, 4.335756, 10.698618], [3.844456, 6.029965, 9.868681], [5.759402, 7.738239, 9.03397], [5.76047, 5.17365, 8.142598], [7.679642, 6.89119, 7.264411], [3.837803, 4.357896, 6.573996], [5.769029, 6.110151, 5.352635], [1.902061, 3.545119, 15.553742], [1.903982, 0.985306, 16.218121], [7.670434, 2.703234, 17.136571], [7.668879, 0.150441, 18.037147], [1.901914, 1.843662, 18.8104], [5.746098, -0.741877, 19.708628], [5.777655, 1.760491, 0.917465], [7.699301, 3.453693, 1.694081], [7.698509, 0.894696, 2.591643], [5.77524, 2.611664, 3.511122], [5.776824, 0.067959, 4.167096], [7.674142, 1.73796, 14.327897], [1.913871, 3.413654, 13.151419], [5.757213, 0.895949, 12.466978], [7.673221, 2.602619, 11.607692], [7.67983, 0.035426, 10.691409], [5.759105, 1.750171, 9.867576], [7.671733, 3.45204, 9.049365], [7.681882, 0.89174, 8.119862], [1.917219, 2.593221, 7.244417], [5.759107, 0.05678, 6.572064], [7.690649, 1.808076, 5.37486], [3.823658, 7.839272, 15.555063], [3.829425, 5.281092, 16.220221], [1.902919, 6.999705, 17.134776], [1.902446, 4.447229, 18.038565], [3.823338, 6.142251, 18.81094], [7.6685, 3.554987, 19.709749], [7.699698, 6.058325, 0.917715], [1.932935, 7.751983, 1.69081], [1.932434, 5.191781, 2.591992], [7.700418, 6.9112, 3.508248], [7.697613, 4.367448, 4.168476], [1.907565, 6.04922, 14.363551], [3.840587, 7.713574, 13.1512], [7.676946, 5.189246, 12.451388], [1.913399, 6.893999, 11.612992], [1.914578, 4.333666, 10.691837], [7.67359, 6.029747, 9.868752], [1.915069, 7.755578, 9.03478], [1.916251, 5.188562, 8.120379], [3.842326, 6.891296, 7.264608], [7.680369, 4.35757, 6.574129], [1.923551, 6.104416, 5.378019]]}, "relaxed_by_dft_angstrom": {"symbols": ["Ir", "Ir", "Ir", "Ir", "Ir", "Ir", "Ir", "Ir", "Ir", "Ir", "Ir", "Ir", "Ir", "Ir", "Ir", "Ir", "Ir", "Ir", "Ir", "Ir", "Ir", "Ir", "Ir", "Ir", "Ir", "Ir", "Ir", "Ir", "Ir", "Ir", "Ir", "Ir", "Ir", "Ir", "Ir", "Ir", "Ir", "Os", "Ir", "Ir", "Ir", "Ir", "Ir", "Ir", "Ir", "Ir", "Ir", "Ir", "Ir", "Ir", "Ir", "Ir", "Ir", "Ir", "Ir", "Ir", "Ir", "Ir", "Ir", "Ir", "Ir", "Ir", "Ir", "Ir", "Ir", "Ir", "Ir", "Ir", "Ir", "Ir", "Ir", "Ir", "Ir", "Ir", "Ir", "Ir", "Ir", "Ir", "Ir", "Ir", "Ir", "Ir", "Ir", "Ir", "Ir", "Ir", "Ir", "Ir"], "cell": [[7.6886, 0.0, 0.0], [0.0, 8.596116, 0.0], [1.890114, -0.787977, 19.69206]], "positions": [[5.745348, 3.557343, 15.560806], [5.747103, 0.987295, 16.213494], [3.82388, 2.708124, 17.137126], [3.823535, 0.156071, 18.038165], [5.745625, 1.848402, 18.809596], [9.589092, -0.737487, 19.708093], [1.932394, 1.766979, 0.919721], [3.854459, 3.459388, 1.694938], [3.853702, 0.897675, 2.590561], [1.930571, 2.615547, 3.511601], [1.932358, 0.070839, 4.166093], [3.832447, 1.730525, 14.315812], [5.758914, 3.397242, 13.155404], [1.913677, 0.882482, 12.467561], [3.844144, 2.596316, 11.611767], [3.83915, 0.029954, 10.691746], [1.915556, 1.736417, 9.857845], [3.846848, 3.44441, 9.050115], [3.841273, 0.886886, 8.123739], [5.762099, 2.590064, 7.263152], [1.915825, 0.055781, 6.571079], [3.845821, 1.80644, 5.371663], [7.670339, 7.841925, 15.557411], [7.667451, 5.282625, 16.22027], [5.746381, 7.007446, 17.137728], [5.745908, 4.453869, 18.043707], [7.667904, 6.147082, 18.812118], [3.822659, 3.559347, 19.709304], [3.854743, 6.063928, 0.918943], [5.776604, 7.758153, 1.692963], [5.775437, 5.199276, 2.594936], [3.849062, 6.914442, 3.509079], [3.856356, 4.373346, 4.168964], [5.754041, 6.024497, 14.315732], [7.678083, 7.711477, 13.153189], [3.837476, 5.186302, 12.448452], [5.758527, 6.868366, 11.614096], [5.759562, 4.330569, 10.70078], [3.847095, 6.024821, 9.86991], [5.760135, 7.73059, 9.035973], [5.761072, 5.168379, 8.144174], [7.681033, 6.887235, 7.264939], [3.836212, 4.351699, 6.574789], [5.770032, 6.105836, 5.34078], [1.901542, 3.549343, 15.554392], [1.903088, 0.988035, 16.215462], [7.668812, 2.707791, 17.135991], [7.668038, 0.156586, 18.037699], [1.901072, 1.849804, 18.811333], [5.745329, -0.737592, 19.708627], [5.776664, 1.766308, 0.918461], [7.698162, 3.459169, 1.694885], [7.69758, 0.898747, 2.592209], [5.773981, 2.615202, 3.509686], [5.776481, 0.074831, 4.167753], [7.676907, 1.730622, 14.31689], [1.914862, 3.41016, 13.152759], [5.758122, 0.891661, 12.46532], [7.672957, 2.596346, 11.61203], [7.679911, 0.029904, 10.691533], [5.75975, 1.746416, 9.866977], [7.673373, 3.44423, 9.050406], [7.680961, 0.886529, 8.123843], [1.917473, 2.590592, 7.243202], [5.759941, 0.04869, 6.573099], [7.692262, 1.806358, 5.369393], [3.820964, 7.842324, 15.55738], [3.826852, 5.282843, 16.219669], [1.902041, 7.003307, 17.137711], [1.901308, 4.45248, 18.040076], [3.823079, 6.147302, 18.812012], [7.667406, 3.559489, 19.709918], [7.698547, 6.064115, 0.918927], [1.931719, 7.757566, 1.691052], [1.931418, 5.195134, 2.59176], [7.699911, 6.914519, 3.507601], [7.696516, 4.373665, 4.168659], [1.909101, 6.049025, 14.356969], [3.839957, 7.71121, 13.153405], [7.679184, 5.18638, 12.448948], [1.914236, 6.891712, 11.612496], [1.915225, 4.328071, 10.693422], [7.67219, 6.024734, 9.870224], [1.915982, 7.749411, 9.035703], [1.916764, 5.185436, 8.124548], [3.842521, 6.887157, 7.265523], [7.684019, 4.351299, 6.574954], [1.924706, 6.101104, 5.374532]]}}, {"cell": "clean Σ9(221) tilt boundary", "k_mesh": [4, 4, 2], "energy_eV": -1147066.0286513057, "stress_GPa": [[1.8334, -0.0, -0.0], [-0.0, 0.2645, -0.0], [-0.0, -0.0, -0.5815]], "total_site_moment_bohr_magnetons": 0.0, "start_made_by": "relaxation in the learned potential PET-OMat", "start_angstrom": {"symbols": ["Ir", "Ir", "Ir", "Ir", "Ir", "Ir", "Ir", "Ir", "Ir", "Ir", "Ir", "Ir", "Ir", "Ir", "Ir", "Ir", "Ir", "Ir", "Ir", "Ir", "Ir", "Ir", "Ir", "Ir", "Ir", "Ir", "Ir", "Ir", "Ir", "Ir", "Ir", "Ir", "Ir", "Ir", "Ir", "Ir", "Ir", "Ir", "Ir", "Ir", "Ir", "Ir", "Ir", "Ir", "Ir", "Ir", "Ir", "Ir", "Ir", "Ir", "Ir", "Ir", "Ir", "Ir", "Ir", "Ir", "Ir", "Ir", "Ir", "Ir", "Ir", "Ir", "Ir", "Ir", "Ir", "Ir", "Ir", "Ir", "Ir", "Ir", "Ir", "Ir", "Ir", "Ir", "Ir", "Ir", "Ir", "Ir", "Ir", "Ir", "Ir", "Ir", "Ir", "Ir", "Ir", "Ir", "Ir", "Ir", "Ir", "Ir", "Ir", "Ir", "Ir", "Ir", "Ir", "Ir"], "cell": [[8.154992, 0.0, -0.0], [-0.0, 8.154992, -0.0], [0.0, 0.0, 21.099792]], "positions": [[0.678684, 7.547526, 16.382604], [2.037849, 1.568102, 17.001145], [0.678684, 3.905621, 17.550378], [2.037849, 6.122814, 18.220064], [0.678684, 0.233562, 18.90288], [2.037849, 2.520916, 19.515899], [0.678684, 4.768518, 20.141892], [2.037849, 7.015633, 20.797578], [0.678684, 1.164961, 0.329285], [2.037849, 3.412075, 0.98497], [0.678684, 5.659678, 1.610963], [2.037849, 7.947032, 2.223982], [0.678684, 2.05778, 2.906798], [2.037849, 4.274973, 3.576485], [0.678684, 6.612492, 4.125717], [2.037849, 0.633068, 4.744258], [2.037849, 3.47003, 15.294155], [0.678684, 5.645598, 14.675613], [2.037849, 7.983117, 14.126381], [0.678684, 2.045318, 13.456694], [2.037849, 4.311058, 12.773879], [0.678684, 6.598411, 12.160859], [2.037849, 0.691023, 11.534866], [0.678684, 2.938137, 10.879181], [2.037849, 5.242457, 10.247682], [0.678684, 7.489571, 9.591996], [2.037849, 1.582182, 8.966003], [0.678684, 3.869536, 8.352984], [2.037849, 6.135276, 7.670168], [0.678684, 0.197477, 7.000481], [2.037849, 2.534996, 6.451249], [0.678684, 4.710563, 5.832708], [3.397014, 7.547526, 16.382604], [4.75618, 1.568102, 17.001145], [3.397014, 3.905621, 17.550378], [4.75618, 6.122814, 18.220064], [3.397014, 0.233562, 18.90288], [4.75618, 2.520916, 19.515899], [3.397014, 4.768518, 20.141892], [4.75618, 7.015633, 20.797578], [3.397014, 1.164961, 0.329285], [4.75618, 3.412075, 0.98497], [3.397014, 5.659678, 1.610963], [4.75618, 7.947032, 2.223982], [3.397014, 2.05778, 2.906798], [4.75618, 4.274973, 3.576485], [3.397014, 6.612492, 4.125717], [4.75618, 0.633068, 4.744258], [4.75618, 3.47003, 15.294155], [3.397014, 5.645598, 14.675613], [4.75618, 7.983117, 14.126381], [3.397014, 2.045318, 13.456694], [4.75618, 4.311058, 12.773879], [3.397014, 6.598411, 12.160859], [4.75618, 0.691023, 11.534866], [3.397014, 2.938137, 10.879181], [4.75618, 5.242457, 10.247682], [3.397014, 7.489571, 9.591996], [4.75618, 1.582182, 8.966003], [3.397014, 3.869536, 8.352984], [4.75618, 6.135276, 7.670168], [3.397014, 0.197477, 7.000481], [4.75618, 2.534996, 6.451249], [3.397014, 4.710563, 5.832708], [6.115345, 7.547526, 16.382604], [7.47451, 1.568102, 17.001145], [6.115345, 3.905621, 17.550378], [7.47451, 6.122814, 18.220064], [6.115345, 0.233562, 18.90288], [7.47451, 2.520916, 19.515899], [6.115345, 4.768518, 20.141892], [7.47451, 7.015633, 20.797578], [6.115345, 1.164961, 0.329285], [7.47451, 3.412075, 0.98497], [6.115345, 5.659678, 1.610963], [7.47451, 7.947032, 2.223982], [6.115345, 2.05778, 2.906798], [7.47451, 4.274973, 3.576485], [6.115345, 6.612492, 4.125717], [7.47451, 0.633068, 4.744258], [7.47451, 3.47003, 15.294155], [6.115345, 5.645598, 14.675613], [7.47451, 7.983117, 14.126381], [6.115345, 2.045318, 13.456694], [7.47451, 4.311058, 12.773879], [6.115345, 6.598411, 12.160859], [7.47451, 0.691023, 11.534866], [6.115345, 2.938137, 10.879181], [7.47451, 5.242457, 10.247682], [6.115345, 7.489571, 9.591996], [7.47451, 1.582182, 8.966003], [6.115345, 3.869536, 8.352984], [7.47451, 6.135276, 7.670168], [6.115345, 0.197477, 7.000481], [7.47451, 2.534996, 6.451249], [6.115345, 4.710563, 5.832708]]}, "relaxed_by_dft_angstrom": {"symbols": ["Ir", "Ir", "Ir", "Ir", "Ir", "Ir", "Ir", "Ir", "Ir", "Ir", "Ir", "Ir", "Ir", "Ir", "Ir", "Ir", "Ir", "Ir", "Ir", "Ir", "Ir", "Ir", "Ir", "Ir", "Ir", "Ir", "Ir", "Ir", "Ir", "Ir", "Ir", "Ir", "Ir", "Ir", "Ir", "Ir", "Ir", "Ir", "Ir", "Ir", "Ir", "Ir", "Ir", "Ir", "Ir", "Ir", "Ir", "Ir", "Ir", "Ir", "Ir", "Ir", "Ir", "Ir", "Ir", "Ir", "Ir", "Ir", "Ir", "Ir", "Ir", "Ir", "Ir", "Ir", "Ir", "Ir", "Ir", "Ir", "Ir", "Ir", "Ir", "Ir", "Ir", "Ir", "Ir", "Ir", "Ir", "Ir", "Ir", "Ir", "Ir", "Ir", "Ir", "Ir", "Ir", "Ir", "Ir", "Ir", "Ir", "Ir", "Ir", "Ir", "Ir", "Ir", "Ir", "Ir"], "cell": [[8.154992, 0.0, 0.0], [0.0, 8.154992, 0.0], [0.0, 0.0, 21.099792]], "positions": [[0.678684, 7.545888, 16.38492], [2.037849, 1.570684, 17.001406], [0.678684, 3.912919, 17.555837], [2.037849, 6.133328, 18.237597], [0.678684, 0.245421, 18.905398], [2.037849, 2.519576, 19.513213], [0.678684, 4.77002, 20.144828], [2.037849, 7.016906, 20.796733], [0.678684, 1.163688, 0.330129], [2.037849, 3.410573, 0.982035], [0.678684, 5.661018, 1.613649], [2.037849, 7.935173, 2.221464], [0.678684, 2.047265, 2.889265], [2.037849, 4.267675, 3.571025], [0.678684, 6.609909, 4.125457], [2.037849, 0.634706, 4.741943], [2.037849, 3.468392, 15.291839], [0.678684, 5.64818, 14.675353], [2.037849, 7.990415, 14.120921], [0.678684, 2.055832, 13.439161], [2.037849, 4.322917, 12.77136], [0.678684, 6.597072, 12.163545], [2.037849, 0.692524, 11.531931], [0.678684, 2.93941, 10.880025], [2.037849, 5.241184, 10.246837], [0.678684, 7.488069, 9.594932], [2.037849, 1.583522, 8.963317], [0.678684, 3.857677, 8.355502], [2.037849, 6.124761, 7.687701], [0.678684, 0.190179, 7.005941], [2.037849, 2.532413, 6.45151], [0.678684, 4.712202, 5.835024], [3.397014, 7.545888, 16.38492], [4.75618, 1.570684, 17.001406], [3.397014, 3.912919, 17.555837], [4.75618, 6.133328, 18.237597], [3.397014, 0.245421, 18.905398], [4.75618, 2.519576, 19.513213], [3.397014, 4.77002, 20.144828], [4.75618, 7.016906, 20.796733], [3.397014, 1.163688, 0.330129], [4.75618, 3.410573, 0.982035], [3.397014, 5.661018, 1.613649], [4.75618, 7.935173, 2.221464], [3.397014, 2.047265, 2.889265], [4.75618, 4.267675, 3.571025], [3.397014, 6.609909, 4.125457], [4.75618, 0.634706, 4.741943], [4.75618, 3.468392, 15.291839], [3.397014, 5.64818, 14.675353], [4.75618, 7.990415, 14.120921], [3.397014, 2.055832, 13.439161], [4.75618, 4.322917, 12.77136], [3.397014, 6.597072, 12.163545], [4.75618, 0.692524, 11.531931], [3.397014, 2.93941, 10.880025], [4.75618, 5.241184, 10.246837], [3.397014, 7.488069, 9.594932], [4.75618, 1.583522, 8.963317], [3.397014, 3.857677, 8.355502], [4.75618, 6.124761, 7.687701], [3.397014, 0.190179, 7.005941], [4.75618, 2.532413, 6.45151], [3.397014, 4.712202, 5.835024], [6.115345, 7.545888, 16.38492], [7.47451, 1.570684, 17.001406], [6.115345, 3.912919, 17.555837], [7.47451, 6.133328, 18.237597], [6.115345, 0.245421, 18.905398], [7.47451, 2.519576, 19.513213], [6.115345, 4.77002, 20.144828], [7.47451, 7.016906, 20.796733], [6.115345, 1.163688, 0.330129], [7.47451, 3.410573, 0.982035], [6.115345, 5.661018, 1.613649], [7.47451, 7.935173, 2.221464], [6.115345, 2.047265, 2.889265], [7.47451, 4.267675, 3.571025], [6.115345, 6.609909, 4.125457], [7.47451, 0.634706, 4.741943], [7.47451, 3.468392, 15.291839], [6.115345, 5.64818, 14.675353], [7.47451, 7.990415, 14.120921], [6.115345, 2.055832, 13.439161], [7.47451, 4.322917, 12.77136], [6.115345, 6.597072, 12.163545], [7.47451, 0.692524, 11.531931], [6.115345, 2.93941, 10.880025], [7.47451, 5.241184, 10.246837], [6.115345, 7.488069, 9.594932], [7.47451, 1.583522, 8.963317], [6.115345, 3.857677, 8.355502], [7.47451, 6.124761, 7.687701], [6.115345, 0.190179, 7.005941], [7.47451, 2.532413, 6.45151], [6.115345, 4.712202, 5.835024]]}}, {"cell": "Σ9(221) tilt boundary with one Os", "site": "in place of one Ir, 0.0 Å from site 6, with like sites only 2.70 Å apart, 12 neighbours at 2.66–2.73 Å and the next at 3.82", "energy_from_the_grain_eV": -0.092, "k_mesh": [4, 4, 2], "energy_eV": -1146515.0415401862, "stress_GPa": [[1.9152, -0.0, -0.0], [-0.0, 0.3138, -0.0664], [-0.0, -0.0664, -0.5158]], "total_site_moment_bohr_magnetons": 0.0, "start_made_by": "relaxation in the learned potential PET-OMat", "start_angstrom": {"symbols": ["Ir", "Ir", "Ir", "Ir", "Ir", "Ir", "Ir", "Ir", "Ir", "Ir", "Os", "Ir", "Ir", "Ir", "Ir", "Ir", "Ir", "Ir", "Ir", "Ir", "Ir", "Ir", "Ir", "Ir", "Ir", "Ir", "Ir", "Ir", "Ir", "Ir", "Ir", "Ir", "Ir", "Ir", "Ir", "Ir", "Ir", "Ir", "Ir", "Ir", "Ir", "Ir", "Ir", "Ir", "Ir", "Ir", "Ir", "Ir", "Ir", "Ir", "Ir", "Ir", "Ir", "Ir", "Ir", "Ir", "Ir", "Ir", "Ir", "Ir", "Ir", "Ir", "Ir", "Ir", "Ir", "Ir", "Ir", "Ir", "Ir", "Ir", "Ir", "Ir", "Ir", "Ir", "Ir", "Ir", "Ir", "Ir", "Ir", "Ir", "Ir", "Ir", "Ir", "Ir", "Ir", "Ir", "Ir", "Ir", "Ir", "Ir", "Ir", "Ir", "Ir", "Ir", "Ir", "Ir"], "cell": [[8.154992, 0.0, 0.0], [0.0, 8.154992, 0.0], [0.0, 0.0, 21.099792]], "positions": [[0.679628, 7.550345, 16.391172], [2.037913, 1.575248, 17.008164], [0.679628, 3.920658, 17.550477], [2.036601, 6.139801, 18.246578], [0.679628, 0.250674, 18.913693], [2.038249, 2.523598, 19.521082], [0.679628, 4.777094, 20.162229], [2.028948, 7.013373, 20.811451], [0.679628, 1.174115, 0.335889], [2.029865, 3.428122, 0.990125], [0.679628, 5.667455, 1.629684], [2.033448, 7.931406, 2.223084], [0.679628, 2.048346, 2.894837], [2.031729, 4.276698, 3.561143], [0.679628, 6.6094, 4.120623], [2.036559, 0.645801, 4.742838], [2.039853, 3.468698, 15.294901], [0.679628, 5.649812, 14.682945], [2.038089, 7.991328, 14.125053], [0.679628, 2.057023, 13.443452], [2.038803, 4.32479, 12.775789], [0.679628, 6.598884, 12.168786], [2.039038, 0.694235, 11.535622], [0.679628, 2.941417, 10.884982], [2.038577, 5.243512, 10.251515], [0.679628, 7.490001, 9.598601], [2.039442, 1.585159, 8.968231], [0.679628, 3.859045, 8.360919], [2.037585, 6.126192, 7.690216], [0.679628, 0.195404, 7.011758], [2.039638, 2.535722, 6.459154], [0.679628, 4.712048, 5.838744], [3.398153, 7.550486, 16.388238], [4.757124, 1.577415, 17.008228], [3.395749, 3.918269, 17.562516], [4.757124, 6.140366, 18.244503], [3.402857, 0.254391, 18.904819], [4.757124, 2.525188, 19.522645], [3.402474, 4.776207, 20.14835], [4.757124, 7.018557, 20.804449], [3.401863, 1.159602, 0.335035], [4.757124, 3.419122, 0.986275], [3.374411, 5.667518, 1.620658], [4.757124, 7.937466, 2.226628], [3.40424, 2.060869, 2.893842], [4.757124, 4.27811, 3.572715], [3.399766, 6.619625, 4.139258], [4.757124, 0.645275, 4.743678], [4.757124, 3.469462, 15.29782], [3.398181, 5.650549, 14.680631], [4.757124, 7.991509, 14.124049], [3.3981, 2.057106, 13.443789], [4.757124, 4.32443, 12.776983], [3.397935, 6.599213, 12.168038], [4.757124, 0.693956, 11.534738], [3.398156, 2.941561, 10.885081], [4.757124, 5.243284, 10.252449], [3.397874, 7.489435, 9.597479], [4.757124, 1.585373, 8.966573], [3.398224, 3.859998, 8.36027], [4.757124, 6.126793, 7.694867], [3.397561, 0.190475, 7.006583], [4.757124, 2.536056, 6.456848], [3.39866, 4.715238, 5.838425], [6.116094, 7.550486, 16.388238], [7.476335, 1.575248, 17.008164], [6.118498, 3.918269, 17.562516], [7.477646, 6.139801, 18.246578], [6.11139, 0.254391, 18.904819], [7.475998, 2.523598, 19.521082], [6.111773, 4.776207, 20.14835], [7.485299, 7.013373, 20.811451], [6.112384, 1.159602, 0.335035], [7.484382, 3.428122, 0.990125], [6.139837, 5.667518, 1.620658], [7.480799, 7.931406, 2.223084], [6.110008, 2.060869, 2.893842], [7.482519, 4.276698, 3.561143], [6.114482, 6.619625, 4.139258], [7.477689, 0.645801, 4.742838], [7.474394, 3.468698, 15.294901], [6.116066, 5.650549, 14.680631], [7.476159, 7.991328, 14.125053], [6.116147, 2.057106, 13.443789], [7.475445, 4.32479, 12.775789], [6.116312, 6.599213, 12.168038], [7.475209, 0.694235, 11.535622], [6.116091, 2.941561, 10.885081], [7.475671, 5.243512, 10.251515], [6.116373, 7.489435, 9.597479], [7.474805, 1.585159, 8.968231], [6.116023, 3.859998, 8.36027], [7.476663, 6.126192, 7.690216], [6.116686, 0.190475, 7.006583], [7.47461, 2.535722, 6.459154], [6.115588, 4.715238, 5.838425]]}, "relaxed_by_dft_angstrom": {"symbols": ["Ir", "Ir", "Ir", "Ir", "Ir", "Ir", "Ir", "Ir", "Ir", "Ir", "Os", "Ir", "Ir", "Ir", "Ir", "Ir", "Ir", "Ir", "Ir", "Ir", "Ir", "Ir", "Ir", "Ir", "Ir", "Ir", "Ir", "Ir", "Ir", "Ir", "Ir", "Ir", "Ir", "Ir", "Ir", "Ir", "Ir", "Ir", "Ir", "Ir", "Ir", "Ir", "Ir", "Ir", "Ir", "Ir", "Ir", "Ir", "Ir", "Ir", "Ir", "Ir", "Ir", "Ir", "Ir", "Ir", "Ir", "Ir", "Ir", "Ir", "Ir", "Ir", "Ir", "Ir", "Ir", "Ir", "Ir", "Ir", "Ir", "Ir", "Ir", "Ir", "Ir", "Ir", "Ir", "Ir", "Ir", "Ir", "Ir", "Ir", "Ir", "Ir", "Ir", "Ir", "Ir", "Ir", "Ir", "Ir", "Ir", "Ir", "Ir", "Ir", "Ir", "Ir", "Ir", "Ir"], "cell": [[8.154992, 0.0, 0.0], [0.0, 8.154992, 0.0], [0.0, 0.0, 21.099792]], "positions": [[0.679628, 7.551128, 16.391174], [2.039368, 1.575677, 17.008688], [0.679628, 3.921142, 17.550303], [2.036508, 6.137779, 18.244616], [0.679628, 0.249839, 18.913977], [2.038001, 2.523384, 19.521664], [0.679628, 4.775704, 20.160735], [2.02793, 7.011447, 20.811312], [0.679628, 1.174003, 0.336271], [2.03057, 3.427196, 0.991644], [0.679628, 5.667138, 1.636202], [2.033366, 7.934166, 2.223456], [0.679628, 2.050216, 2.894465], [2.033804, 4.277531, 3.562033], [0.679628, 6.609397, 4.119011], [2.03542, 0.644145, 4.74475], [2.039535, 3.468503, 15.294431], [0.679628, 5.649809, 14.681754], [2.037731, 7.990983, 14.125863], [0.679628, 2.055986, 13.444506], [2.038686, 4.323643, 12.775862], [0.679628, 6.598535, 12.167594], [2.038936, 0.693882, 11.536838], [0.679628, 2.941355, 10.884242], [2.038441, 5.2441, 10.250472], [0.679628, 7.490775, 9.598335], [2.039135, 1.585258, 8.969172], [0.679628, 3.86034, 8.360367], [2.03804, 6.128059, 7.687948], [0.679628, 0.19534, 7.010929], [2.039166, 2.536849, 6.457983], [0.679628, 4.712739, 5.83771], [3.399262, 7.55133, 16.388071], [4.757124, 1.578593, 17.012434], [3.394672, 3.920214, 17.561593], [4.757124, 6.137905, 18.243058], [3.403324, 0.253363, 18.906444], [4.757124, 2.526358, 19.52065], [3.400834, 4.775512, 20.150176], [4.757124, 7.019078, 20.80419], [3.401657, 1.161189, 0.334466], [4.757124, 3.418807, 0.986391], [3.376002, 5.667104, 1.619568], [4.757124, 7.938643, 2.22719], [3.405379, 2.05971, 2.894799], [4.757124, 4.277876, 3.572313], [3.400433, 6.619664, 4.136938], [4.757124, 0.642777, 4.744581], [4.757124, 3.467845, 15.297194], [3.398258, 5.649637, 14.679971], [4.757124, 7.991093, 14.123977], [3.398172, 2.055665, 13.444593], [4.757124, 4.323789, 12.776938], [3.397631, 6.598681, 12.16753], [4.757124, 0.693726, 11.536349], [3.398108, 2.94158, 10.884463], [4.757124, 5.243527, 10.251267], [3.398031, 7.490139, 9.598367], [4.757124, 1.585645, 8.967475], [3.398186, 3.861579, 8.359971], [4.757124, 6.128837, 7.691776], [3.397558, 0.191279, 7.006622], [4.757124, 2.534755, 6.458487], [3.399211, 4.715667, 5.837848], [6.114986, 7.55133, 16.388071], [7.474879, 1.575677, 17.008688], [6.119575, 3.920214, 17.561593], [7.47774, 6.137779, 18.244616], [6.110923, 0.253363, 18.906444], [7.476246, 2.523384, 19.521664], [6.113413, 4.775512, 20.150176], [7.486318, 7.011447, 20.811312], [6.112591, 1.161189, 0.334466], [7.483677, 3.427196, 0.991644], [6.138246, 5.667104, 1.619568], [7.480882, 7.934166, 2.223456], [6.108869, 2.05971, 2.894799], [7.480444, 4.277531, 3.562033], [6.113815, 6.619664, 4.136938], [7.478827, 0.644145, 4.74475], [7.474713, 3.468503, 15.294431], [6.115989, 5.649637, 14.679971], [7.476517, 7.990983, 14.125863], [6.116075, 2.055665, 13.444593], [7.475561, 4.323643, 12.775862], [6.116616, 6.598681, 12.16753], [7.475311, 0.693882, 11.536838], [6.116139, 2.94158, 10.884463], [7.475807, 5.2441, 10.250472], [6.116217, 7.490139, 9.598367], [7.475113, 1.585258, 8.969172], [6.116062, 3.861579, 8.359971], [7.476207, 6.128059, 7.687948], [6.11669, 0.191279, 7.006622], [7.475082, 2.536849, 6.457983], [6.115037, 4.715667, 5.837848]]}}, {"cell": "Σ9(221) tilt boundary with one Os", "site": "in place of one Ir, 0.0 Å from site 5, with like sites only 2.72 Å apart, 12 neighbours at 2.66–2.72 Å and the next at 3.80", "energy_from_the_grain_eV": 0.023, "k_mesh": [4, 4, 2], "energy_eV": -1146514.9268983556, "stress_GPa": [[1.8753, -0.0, -0.0], [-0.0, 0.2796, 0.0434], [-0.0, 0.0434, -0.5422]], "total_site_moment_bohr_magnetons": 0.0, "start_made_by": "relaxation in the learned potential PET-OMat", "start_angstrom": {"symbols": ["Ir", "Ir", "Ir", "Ir", "Ir", "Ir", "Ir", "Ir", "Ir", "Ir", "Ir", "Ir", "Ir", "Ir", "Ir", "Ir", "Ir", "Ir", "Ir", "Ir", "Ir", "Ir", "Ir", "Ir", "Ir", "Ir", "Ir", "Ir", "Ir", "Ir", "Ir", "Ir", "Ir", "Ir", "Ir", "Ir", "Ir", "Ir", "Ir", "Ir", "Ir", "Ir", "Ir", "Ir", "Ir", "Ir", "Ir", "Ir", "Ir", "Ir", "Ir", "Ir", "Ir", "Ir", "Ir", "Ir", "Ir", "Ir", "Ir", "Ir", "Ir", "Ir", "Ir", "Ir", "Ir", "Ir", "Ir", "Ir", "Ir", "Ir", "Ir", "Ir", "Ir", "Ir", "Ir", "Os", "Ir", "Ir", "Ir", "Ir", "Ir", "Ir", "Ir", "Ir", "Ir", "Ir", "Ir", "Ir", "Ir", "Ir", "Ir", "Ir", "Ir", "Ir", "Ir", "Ir"], "cell": [[8.154992, 0.0, 0.0], [0.0, 8.154992, 0.0], [0.0, 0.0, 21.099792]], "positions": [[0.679202, 7.549727, 16.389957], [2.038321, 1.573545, 17.004702], [0.679477, 3.916995, 17.561959], [2.037406, 6.139347, 18.244467], [0.678243, 0.250982, 18.910888], [2.041323, 2.52909, 19.512347], [0.678494, 4.774747, 20.151767], [2.042611, 7.023853, 20.800131], [0.670327, 1.162062, 0.345629], [2.04226, 3.406984, 0.986115], [0.672709, 5.677813, 1.621113], [2.014182, 7.94016, 2.225213], [0.672912, 2.042121, 2.883993], [2.041518, 4.28237, 3.574227], [0.685557, 6.620024, 4.127795], [2.042541, 0.64275, 4.744798], [2.038427, 3.473512, 15.296696], [0.679596, 5.653154, 14.679185], [2.038739, 7.994271, 14.125852], [0.679653, 2.059212, 13.44425], [2.038818, 4.326108, 12.776059], [0.679706, 6.600847, 12.168088], [2.038881, 0.695639, 11.536001], [0.679611, 2.942525, 10.885303], [2.038699, 5.24431, 10.251701], [0.679348, 7.49017, 9.598378], [2.038786, 1.58602, 8.968187], [0.680251, 3.859926, 8.361291], [2.038426, 6.126301, 7.691103], [0.679948, 0.192312, 7.009988], [2.039524, 2.534638, 6.457696], [0.676875, 4.708941, 5.838296], [3.397958, 7.549242, 16.389368], [4.757596, 1.573545, 17.004702], [3.397958, 3.914984, 17.560112], [4.75851, 6.139347, 18.244467], [3.397958, 0.250921, 18.910427], [4.754594, 2.52909, 19.512347], [3.397958, 4.776403, 20.153279], [4.753306, 7.023853, 20.800131], [3.397958, 1.165497, 0.334833], [4.753657, 3.406984, 0.986115], [3.397958, 5.666659, 1.616352], [4.781735, 7.94016, 2.225213], [3.397958, 2.051003, 2.892307], [4.754399, 4.28237, 3.574227], [3.397958, 6.617906, 4.125554], [4.753376, 0.64275, 4.744798], [4.75749, 3.473512, 15.296696], [3.397958, 5.652752, 14.680074], [4.757178, 7.994271, 14.125852], [3.397958, 2.059448, 13.444562], [4.757099, 4.326108, 12.776059], [3.397958, 6.600587, 12.16829], [4.757036, 0.695639, 11.536001], [3.397958, 2.942681, 10.885392], [4.757218, 5.24431, 10.251701], [3.397958, 7.49023, 9.59909], [4.757131, 1.58602, 8.968187], [3.397958, 3.859918, 8.360465], [4.757491, 6.126301, 7.691103], [3.397958, 0.191847, 7.010998], [4.756393, 2.534638, 6.457696], [3.397958, 4.713276, 5.83935], [6.116715, 7.549727, 16.389957], [7.475454, 1.575443, 17.008427], [6.11644, 3.916995, 17.561959], [7.475454, 6.135964, 18.235546], [6.117674, 0.250982, 18.910888], [7.475454, 2.523565, 19.52146], [6.117422, 4.774747, 20.151767], [7.475454, 7.026977, 20.811915], [6.12559, 1.162062, 0.345629], [7.475454, 3.421967, 0.987499], [6.123208, 5.677813, 1.621113], [7.475454, 7.930128, 2.238788], [6.123005, 2.042121, 2.883993], [7.475454, 4.267863, 3.57975], [6.11036, 6.620024, 4.127795], [7.475454, 0.638197, 4.751287], [7.475454, 3.472695, 15.296977], [6.116321, 5.653154, 14.679185], [7.475454, 7.993759, 14.125195], [6.116264, 2.059212, 13.44425], [7.475454, 4.325854, 12.776369], [6.116211, 6.600847, 12.168088], [7.475454, 0.695663, 11.535972], [6.116306, 2.942525, 10.885303], [7.475454, 5.244346, 10.25226], [6.116569, 7.49017, 9.598378], [7.475454, 1.585814, 8.968705], [6.115666, 3.859926, 8.361291], [7.475454, 6.126328, 7.691861], [6.115969, 0.192312, 7.009988], [7.475454, 2.533698, 6.459354], [6.119042, 4.708941, 5.838296]]}, "relaxed_by_dft_angstrom": {"symbols": ["Ir", "Ir", "Ir", "Ir", "Ir", "Ir", "Ir", "Ir", "Ir", "Ir", "Ir", "Ir", "Ir", "Ir", "Ir", "Ir", "Ir", "Ir", "Ir", "Ir", "Ir", "Ir", "Ir", "Ir", "Ir", "Ir", "Ir", "Ir", "Ir", "Ir", "Ir", "Ir", "Ir", "Ir", "Ir", "Ir", "Ir", "Ir", "Ir", "Ir", "Ir", "Ir", "Ir", "Ir", "Ir", "Ir", "Ir", "Ir", "Ir", "Ir", "Ir", "Ir", "Ir", "Ir", "Ir", "Ir", "Ir", "Ir", "Ir", "Ir", "Ir", "Ir", "Ir", "Ir", "Ir", "Ir", "Ir", "Ir", "Ir", "Ir", "Ir", "Ir", "Ir", "Ir", "Ir", "Os", "Ir", "Ir", "Ir", "Ir", "Ir", "Ir", "Ir", "Ir", "Ir", "Ir", "Ir", "Ir", "Ir", "Ir", "Ir", "Ir", "Ir", "Ir", "Ir", "Ir"], "cell": [[8.154992, 0.0, 0.0], [0.0, 8.154992, 0.0], [0.0, 0.0, 21.099792]], "positions": [[0.6796, 7.549934, 16.390214], [2.037116, 1.574438, 17.006333], [0.67935, 3.916855, 17.562713], [2.037106, 6.1371, 18.24191], [0.677307, 0.250195, 18.911122], [2.041295, 2.529313, 19.513268], [0.677996, 4.774107, 20.151833], [2.042052, 7.024084, 20.799554], [0.670983, 1.161669, 0.347147], [2.043394, 3.405484, 0.986127], [0.67381, 5.67546, 1.621327], [2.015108, 7.942561, 2.226943], [0.672428, 2.044365, 2.886672], [2.043203, 4.28117, 3.57476], [0.683457, 6.619398, 4.125427], [2.040388, 0.639483, 4.747297], [2.038622, 3.473128, 15.296521], [0.679573, 5.653133, 14.678381], [2.03892, 7.993935, 14.125631], [0.679203, 2.058518, 13.445681], [2.038501, 4.32557, 12.775981], [0.679435, 6.601278, 12.167342], [2.039378, 0.696108, 11.537131], [0.679736, 2.942653, 10.884677], [2.038803, 5.24527, 10.251264], [0.679131, 7.491175, 9.598284], [2.038575, 1.586454, 8.968686], [0.679959, 3.861019, 8.359569], [2.03848, 6.128388, 7.689226], [0.679988, 0.192337, 7.008741], [2.040617, 2.536829, 6.457207], [0.675415, 4.711883, 5.838353], [3.397958, 7.551529, 16.388761], [4.7588, 1.574438, 17.006333], [3.397958, 3.915985, 17.558824], [4.758811, 6.1371, 18.24191], [3.397958, 0.249731, 18.909764], [4.754622, 2.529313, 19.513268], [3.397958, 4.776027, 20.15216], [4.753865, 7.024084, 20.799554], [3.397958, 1.162977, 0.33423], [4.752523, 3.405484, 0.986127], [3.397958, 5.667825, 1.613578], [4.780808, 7.942561, 2.226943], [3.397958, 2.052509, 2.892535], [4.752713, 4.28117, 3.57476], [3.397958, 6.614251, 4.120571], [4.755529, 0.639483, 4.747297], [4.757294, 3.473128, 15.296521], [3.397958, 5.652642, 14.680192], [4.756997, 7.993935, 14.125631], [3.397958, 2.059127, 13.446384], [4.757416, 4.32557, 12.775981], [3.397958, 6.600595, 12.168281], [4.756538, 0.696108, 11.537131], [3.397958, 2.942864, 10.885151], [4.757114, 5.24527, 10.251264], [3.397958, 7.491522, 9.599411], [4.757342, 1.586454, 8.968686], [3.397958, 3.86196, 8.362662], [4.757437, 6.128388, 7.689226], [3.397958, 0.193863, 7.011062], [4.7553, 2.536829, 6.457207], [3.397958, 4.715232, 5.841512], [6.116316, 7.549934, 16.390214], [7.475454, 1.576022, 17.007415], [6.116567, 3.916855, 17.562713], [7.475454, 6.133821, 18.232907], [6.118609, 0.250195, 18.911122], [7.475454, 2.522058, 19.520796], [6.117921, 4.774107, 20.151833], [7.475454, 7.027187, 20.815116], [6.124933, 1.161669, 0.347147], [7.475454, 3.420654, 0.986753], [6.122107, 5.67546, 1.621327], [7.475454, 7.925466, 2.239449], [6.123489, 2.044365, 2.886672], [7.475454, 4.269982, 3.577102], [6.11246, 6.619398, 4.125427], [7.475454, 0.635248, 4.750871], [7.475454, 3.474224, 15.297672], [6.116344, 5.653133, 14.678381], [7.475454, 7.994257, 14.126983], [6.116714, 2.058518, 13.445681], [7.475454, 4.32533, 12.776433], [6.116481, 6.601278, 12.167342], [7.475454, 0.695597, 11.537395], [6.116181, 2.942653, 10.884677], [7.475454, 5.244422, 10.251368], [6.116786, 7.491175, 9.598284], [7.475454, 1.586108, 8.969952], [6.115957, 3.861019, 8.359569], [7.475454, 6.127282, 7.691515], [6.115928, 0.192337, 7.008741], [7.475454, 2.529644, 6.460714], [6.120502, 4.711883, 5.838353]]}}, {"cell": "Σ9(221) tilt boundary with one Os", "site": "in place of one Ir, 0.0 Å from site 1, with like sites only 2.72 Å apart, 10 neighbours at 2.53–2.71 Å and the next at 3.73", "energy_from_the_grain_eV": 0.076, "k_mesh": [4, 4, 2], "energy_eV": -1146514.873112717, "stress_GPa": [[1.8117, -0.0, -0.0], [-0.0, 0.3269, 0.1014], [-0.0, 0.1014, -0.2876]], "total_site_moment_bohr_magnetons": 0.0, "start_made_by": "relaxation in the learned potential PET-OMat", "start_angstrom": {"symbols": ["Ir", "Ir", "Ir", "Ir", "Ir", "Ir", "Ir", "Ir", "Ir", "Ir", "Ir", "Ir", "Ir", "Ir", "Ir", "Ir", "Ir", "Ir", "Ir", "Ir", "Ir", "Ir", "Ir", "Ir", "Ir", "Ir", "Ir", "Ir", "Ir", "Ir", "Ir", "Ir", "Ir", "Ir", "Ir", "Ir", "Ir", "Ir", "Ir", "Ir", "Ir", "Ir", "Ir", "Ir", "Ir", "Ir", "Ir", "Ir", "Ir", "Ir", "Ir", "Ir", "Ir", "Ir", "Ir", "Ir", "Ir", "Ir", "Ir", "Ir", "Ir", "Ir", "Ir", "Ir", "Os", "Ir", "Ir", "Ir", "Ir", "Ir", "Ir", "Ir", "Ir", "Ir", "Ir", "Ir", "Ir", "Ir", "Ir", "Ir", "Ir", "Ir", "Ir", "Ir", "Ir", "Ir", "Ir", "Ir", "Ir", "Ir", "Ir", "Ir", "Ir", "Ir", "Ir", "Ir"], "cell": [[8.154992, 0.0, 0.0], [0.0, 8.154992, 0.0], [0.0, 0.0, 21.099792]], "positions": [[0.667334, 7.535832, 16.395357], [2.038793, 1.56729, 16.996249], [0.687851, 3.924802, 17.559878], [2.038793, 6.140812, 18.24573], [0.683798, 0.248318, 18.909058], [2.038793, 2.520913, 19.511005], [0.682723, 4.767463, 20.155375], [2.038793, 7.020766, 20.798728], [0.678405, 1.167056, 0.331984], [2.038793, 3.413922, 0.987448], [0.67934, 5.667487, 1.617363], [2.038793, 7.939126, 2.226101], [0.68052, 2.053045, 2.891957], [2.038793, 4.273214, 3.574587], [0.679733, 6.615588, 4.132209], [2.038793, 0.642215, 4.745795], [2.038793, 3.475851, 15.297206], [0.679392, 5.652039, 14.67865], [2.038793, 7.996691, 14.137444], [0.679708, 2.059364, 13.445303], [2.038793, 4.327534, 12.777551], [0.678931, 6.602069, 12.171781], [2.038793, 0.695813, 11.538948], [0.679527, 2.942948, 10.886245], [2.038793, 5.246431, 10.253659], [0.67974, 7.492389, 9.600559], [2.038793, 1.589139, 8.972303], [0.679782, 3.863573, 8.362374], [2.038793, 6.128355, 7.692601], [0.680059, 0.193118, 7.010072], [2.038793, 2.535382, 6.460565], [0.679406, 4.713464, 5.838815], [3.410253, 7.535832, 16.395357], [4.765561, 1.553391, 16.98682], [3.389736, 3.924802, 17.559878], [4.769463, 6.137624, 18.226964], [3.393788, 0.248318, 18.909058], [4.757567, 2.521724, 19.511388], [3.394863, 4.767463, 20.155375], [4.758984, 7.020777, 20.79736], [3.399182, 1.167056, 0.331984], [4.75782, 3.414866, 0.985909], [3.398246, 5.667487, 1.617363], [4.756899, 7.938526, 2.224608], [3.397066, 2.053045, 2.891957], [4.757383, 4.272914, 3.573729], [3.397853, 6.615588, 4.132209], [4.757469, 0.641147, 4.745792], [4.757334, 3.474565, 15.299301], [3.398194, 5.652039, 14.67865], [4.757891, 8.007005, 14.148488], [3.397878, 2.059364, 13.445303], [4.755602, 4.327032, 12.774515], [3.398655, 6.602069, 12.171781], [4.759392, 0.696187, 11.537136], [3.398059, 2.942948, 10.886245], [4.75782, 5.247732, 10.254707], [3.397846, 7.492389, 9.600559], [4.756989, 1.587547, 8.968173], [3.397804, 3.863573, 8.362374], [4.757169, 6.128329, 7.692816], [3.397527, 0.193118, 7.010072], [4.756996, 2.53517, 6.460749], [3.39818, 4.713464, 5.838815], [6.116289, 7.559541, 16.39045], [7.467017, 1.553391, 16.98682], [6.116289, 3.907213, 17.563429], [7.463115, 6.137624, 18.226964], [6.116289, 0.245375, 18.898184], [7.475011, 2.521724, 19.511388], [6.116289, 4.772039, 20.144777], [7.473594, 7.020777, 20.79736], [6.116289, 1.171835, 0.342181], [7.474758, 3.414866, 0.985909], [6.116289, 5.666257, 1.614354], [7.475679, 7.938526, 2.224608], [6.116289, 2.053026, 2.895072], [7.475195, 4.272914, 3.573729], [6.116289, 6.614776, 4.130494], [7.475109, 0.641147, 4.745792], [7.475244, 3.474565, 15.299301], [6.116289, 5.657341, 14.699748], [7.474687, 8.007005, 14.148488], [6.116289, 2.067227, 13.439056], [7.476976, 4.327032, 12.774515], [6.116289, 6.601687, 12.174662], [7.473186, 0.696187, 11.537136], [6.116289, 2.944662, 10.885815], [7.474758, 5.247732, 10.254707], [6.116289, 7.491919, 9.601654], [7.475589, 1.587547, 8.968173], [6.116289, 3.862905, 8.361265], [7.475409, 6.128329, 7.692816], [6.116289, 0.193396, 7.011847], [7.475582, 2.53517, 6.460749], [6.116289, 4.713705, 5.838391]]}, "relaxed_by_dft_angstrom": {"symbols": ["Ir", "Ir", "Ir", "Ir", "Ir", "Ir", "Ir", "Ir", "Ir", "Ir", "Ir", "Ir", "Ir", "Ir", "Ir", "Ir", "Ir", "Ir", "Ir", "Ir", "Ir", "Ir", "Ir", "Ir", "Ir", "Ir", "Ir", "Ir", "Ir", "Ir", "Ir", "Ir", "Ir", "Ir", "Ir", "Ir", "Ir", "Ir", "Ir", "Ir", "Ir", "Ir", "Ir", "Ir", "Ir", "Ir", "Ir", "Ir", "Ir", "Ir", "Ir", "Ir", "Ir", "Ir", "Ir", "Ir", "Ir", "Ir", "Ir", "Ir", "Ir", "Ir", "Ir", "Ir", "Os", "Ir", "Ir", "Ir", "Ir", "Ir", "Ir", "Ir", "Ir", "Ir", "Ir", "Ir", "Ir", "Ir", "Ir", "Ir", "Ir", "Ir", "Ir", "Ir", "Ir", "Ir", "Ir", "Ir", "Ir", "Ir", "Ir", "Ir", "Ir", "Ir", "Ir", "Ir"], "cell": [[8.154992, 0.0, 0.0], [0.0, 8.154992, 0.0], [0.0, 0.0, 21.099792]], "positions": [[0.66857, 7.53744, 16.395378], [2.038793, 1.568185, 16.997118], [0.687804, 3.918668, 17.559111], [2.038793, 6.131628, 18.244552], [0.683533, 0.24291, 18.906601], [2.038793, 2.51756, 19.510646], [0.681325, 4.76456, 20.152302], [2.038793, 7.017541, 20.797414], [0.678194, 1.16459, 0.330976], [2.038793, 3.410554, 0.987097], [0.679598, 5.66336, 1.616574], [2.038793, 7.938013, 2.224799], [0.680334, 2.050682, 2.894196], [2.038793, 4.270397, 3.576321], [0.679702, 6.613423, 4.12872], [2.038793, 0.637791, 4.747394], [2.038793, 3.477477, 15.296477], [0.678797, 5.653631, 14.677405], [2.038793, 8.001945, 14.137575], [0.678956, 2.062767, 13.446323], [2.038793, 4.331015, 12.77825], [0.678253, 6.605483, 12.172136], [2.038793, 0.698306, 11.540267], [0.679986, 2.945938, 10.886626], [2.038793, 5.24866, 10.253412], [0.6798, 7.495301, 9.601908], [2.038793, 1.59196, 8.972575], [0.679751, 3.867444, 8.362146], [2.038793, 6.133661, 7.691199], [0.679813, 0.196567, 7.011391], [2.038793, 2.537748, 6.458361], [0.679462, 4.71782, 5.839833], [3.409016, 7.53744, 16.395378], [4.766329, 1.550234, 16.984109], [3.389782, 3.918668, 17.559111], [4.767774, 6.131008, 18.224978], [3.394053, 0.24291, 18.906601], [4.757974, 2.519393, 19.511108], [3.396261, 4.76456, 20.152302], [4.759186, 7.018328, 20.797181], [3.399392, 1.16459, 0.330976], [4.757091, 3.411658, 0.985132], [3.397988, 5.66336, 1.616574], [4.75732, 7.938323, 2.224213], [3.397252, 2.050682, 2.894196], [4.758175, 4.269383, 3.575546], [3.397884, 6.613423, 4.12872], [4.757677, 0.636318, 4.747932], [4.757626, 3.477956, 15.300298], [3.398789, 5.653631, 14.677405], [4.755232, 8.011328, 14.152541], [3.39863, 2.062767, 13.446323], [4.757869, 4.329351, 12.773492], [3.399333, 6.605483, 12.172136], [4.75899, 0.698531, 11.539543], [3.3976, 2.945938, 10.886626], [4.758075, 5.251206, 10.255167], [3.397786, 7.495301, 9.601908], [4.756927, 1.590786, 8.969792], [3.397835, 3.867444, 8.362146], [4.757117, 6.132691, 7.691728], [3.397773, 0.196567, 7.011391], [4.756919, 2.537481, 6.458856], [3.398124, 4.71782, 5.839833], [6.116289, 7.55247, 16.391045], [7.466249, 1.550234, 16.984109], [6.116289, 3.904633, 17.563819], [7.464805, 6.131008, 18.224978], [6.116289, 0.240417, 18.892855], [7.474604, 2.519393, 19.511108], [6.116289, 4.770783, 20.146942], [7.473392, 7.018328, 20.797181], [6.116289, 1.168591, 0.337526], [7.475487, 3.411658, 0.985132], [6.116289, 5.662284, 1.614868], [7.475258, 7.938323, 2.224213], [6.116289, 2.048951, 2.895226], [7.474403, 4.269383, 3.575546], [6.116289, 6.611683, 4.125859], [7.474901, 0.636318, 4.747932], [7.474952, 3.477956, 15.300298], [6.116289, 5.662962, 14.705357], [7.477346, 8.011328, 14.152541], [6.116289, 2.066749, 13.442384], [7.474709, 4.329351, 12.773492], [6.116289, 6.605533, 12.178212], [7.473588, 0.698531, 11.539543], [6.116289, 2.946796, 10.885602], [7.474504, 5.251206, 10.255167], [6.116289, 7.496404, 9.603238], [7.475651, 1.590786, 8.969792], [6.116289, 3.866768, 8.360894], [7.475461, 6.132691, 7.691728], [6.116289, 0.198013, 7.014363], [7.475659, 2.537481, 6.458856], [6.116289, 4.717944, 5.84004]]}}, {"cell": "clean Σ5(100) twist boundary", "k_mesh": [4, 4, 2], "energy_eV": -1194859.4701847893, "stress_GPa": [[1.1588, 0.0, -0.0], [0.0, 1.1588, -0.0], [-0.0, -0.0, -0.0754]], "total_site_moment_bohr_magnetons": 0.0, "start_made_by": "relaxation in the learned potential PET-OMat", "start_angstrom": {"symbols": ["Ir", "Ir", "Ir", "Ir", "Ir", "Ir", "Ir", "Ir", "Ir", "Ir", "Ir", "Ir", "Ir", "Ir", "Ir", "Ir", "Ir", "Ir", "Ir", "Ir", "Ir", "Ir", "Ir", "Ir", "Ir", "Ir", "Ir", "Ir", "Ir", "Ir", "Ir", "Ir", "Ir", "Ir", "Ir", "Ir", "Ir", "Ir", "Ir", "Ir", "Ir", "Ir", "Ir", "Ir", "Ir", "Ir", "Ir", "Ir", "Ir", "Ir", "Ir", "Ir", "Ir", "Ir", "Ir", "Ir", "Ir", "Ir", "Ir", "Ir", "Ir", "Ir", "Ir", "Ir", "Ir", "Ir", "Ir", "Ir", "Ir", "Ir", "Ir", "Ir", "Ir", "Ir", "Ir", "Ir", "Ir", "Ir", "Ir", "Ir", "Ir", "Ir", "Ir", "Ir", "Ir", "Ir", "Ir", "Ir", "Ir", "Ir", "Ir", "Ir", "Ir", "Ir", "Ir", "Ir", "Ir", "Ir", "Ir", "Ir"], "cell": [[8.154992, -2.718331, 0.0], [2.718331, 8.154992, 0.0], [0.0, 0.0, 19.742347]], "positions": [[7.869283, 2.595822, 15.988412], [2.447901, 2.577723, 15.988412], [2.449311, 5.312743, 15.67118], [10.605713, 5.329432, 15.988412], [7.902661, -0.125328, 15.988412], [9.24627, 3.935602, 17.812352], [3.807344, 3.971553, 17.812352], [6.508831, 1.234114, 17.812352], [1.090146, 1.235247, 17.849702], [9.263113, 1.236379, 17.812352], [10.581943, 5.308382, 0.010557], [7.881611, -0.101558, 0.010557], [7.890333, 2.572052, 0.010557], [2.471671, 2.598773, 0.010557], [2.449311, 5.312743, 0.010557], [1.090146, 1.235247, 1.913758], [9.263113, 1.236379, 1.951109], [9.24627, 3.935602, 1.951109], [3.807344, 3.971553, 1.951109], [6.508831, 1.234114, 1.951109], [2.447901, 2.577723, 3.775049], [2.449311, 5.312743, 4.09228], [5.169051, 2.611102, 3.775049], [7.902661, -0.125328, 3.775049], [7.869283, 2.595822, 3.775049], [8.715669, 2.313693, 13.646222], [2.73003, 3.424109, 13.646222], [10.323584, 4.483046, 13.646222], [7.056275, 0.1568, 13.646222], [1.090146, 1.235247, 13.963454], [2.449311, 5.312743, 11.784931], [4.635667, 3.695446, 11.822282], [6.784939, 2.062438, 11.822282], [8.987006, 0.408056, 11.822282], [8.417947, 4.211709, 11.822282], [7.087378, 0.163186, 9.88173], [1.090146, 1.235247, 9.88173], [8.684567, 2.307308, 9.88173], [2.736415, 3.393007, 9.88173], [10.317198, 4.514148, 9.88173], [8.987006, 0.408056, 7.941179], [2.981285, 1.493379, 7.941179], [2.449311, 5.312743, 7.978529], [4.635667, 3.695446, 7.941179], [6.784939, 2.062438, 7.941179], [2.73003, 3.424109, 6.117239], [10.323584, 4.483046, 6.117239], [7.056275, 0.1568, 6.117239], [1.090146, 1.235247, 5.800007], [8.715669, 2.313693, 6.117239], [2.432621, -0.122508, 15.988412], [7.884562, 5.296053, 15.988412], [5.167641, -0.123918, 15.67118], [5.169051, 2.611102, 15.988412], [5.184331, 5.311333, 15.988412], [3.809609, 1.217271, 17.812352], [6.525674, -1.465108, 17.812352], [3.7905, 6.670776, 17.812352], [6.526807, 3.953578, 17.849702], [6.544783, 6.673041, 17.812352], [5.145281, 2.590051, 0.010557], [5.163281, 5.335103, 0.010557], [2.453672, -0.146278, 0.010557], [7.908332, 5.317104, 0.010557], [5.167641, -0.123918, 0.010557], [6.526807, 3.953578, 1.913758], [6.544783, 6.673041, 1.951109], [3.809609, 1.217271, 1.951109], [6.525674, -1.465108, 1.951109], [3.7905, 6.670776, 1.951109], [7.884562, 5.296053, 3.775049], [5.167641, -0.123918, 4.09228], [10.605713, 5.329432, 3.775049], [5.184331, 5.311333, 3.775049], [2.432621, -0.122508, 3.775049], [3.279008, -0.404637, 13.646222], [8.166691, 6.14244, 13.646222], [4.886923, 1.764716, 13.646222], [4.337945, 5.593462, 13.646222], [6.526807, 3.953578, 13.963454], [5.167641, -0.123918, 11.784931], [7.353997, -1.741215, 11.822282], [4.066608, 7.499099, 11.822282], [6.268675, 5.844717, 11.822282], [2.981285, 1.493379, 11.822282], [4.369047, 5.599847, 9.88173], [6.526807, 3.953578, 9.88173], [3.247905, -0.411023, 9.88173], [8.173077, 6.111337, 9.88173], [4.880537, 1.795818, 9.88173], [6.268675, 5.844717, 7.941179], [8.417947, 4.211709, 7.941179], [5.167641, -0.123918, 7.978529], [7.353997, -1.741215, 7.941179], [4.066608, 7.499099, 7.941179], [8.166691, 6.14244, 6.117239], [4.886923, 1.764716, 6.117239], [4.337945, 5.593462, 6.117239], [6.526807, 3.953578, 5.800007], [3.279008, -0.404637, 6.117239]]}, "relaxed_by_dft_angstrom": {"symbols": ["Ir", "Ir", "Ir", "Ir", "Ir", "Ir", "Ir", "Ir", "Ir", "Ir", "Ir", "Ir", "Ir", "Ir", "Ir", "Ir", "Ir", "Ir", "Ir", "Ir", "Ir", "Ir", "Ir", "Ir", "Ir", "Ir", "Ir", "Ir", "Ir", "Ir", "Ir", "Ir", "Ir", "Ir", "Ir", "Ir", "Ir", "Ir", "Ir", "Ir", "Ir", "Ir", "Ir", "Ir", "Ir", "Ir", "Ir", "Ir", "Ir", "Ir", "Ir", "Ir", "Ir", "Ir", "Ir", "Ir", "Ir", "Ir", "Ir", "Ir", "Ir", "Ir", "Ir", "Ir", "Ir", "Ir", "Ir", "Ir", "Ir", "Ir", "Ir", "Ir", "Ir", "Ir", "Ir", "Ir", "Ir", "Ir", "Ir", "Ir", "Ir", "Ir", "Ir", "Ir", "Ir", "Ir", "Ir", "Ir", "Ir", "Ir", "Ir", "Ir", "Ir", "Ir", "Ir", "Ir", "Ir", "Ir", "Ir", "Ir"], "cell": [[8.154992, -2.718331, 0.0], [2.718331, 8.154992, 0.0], [0.0, 0.0, 19.742347]], "positions": [[7.865153, 2.603709, 15.983726], [2.440014, 2.573593, 15.983726], [2.449311, 5.312743, 15.682297], [10.6136, 5.333562, 15.983726], [7.906791, -0.133215, 15.983726], [9.245065, 3.939714, 17.816156], [3.808549, 3.967441, 17.816156], [6.512943, 1.235319, 17.816156], [1.090145, 1.235247, 17.852716], [9.259001, 1.235174, 17.816156], [10.582597, 5.306765, 0.010557], [7.879994, -0.102212, 0.010557], [7.89195, 2.572706, 0.010557], [2.471017, 2.60039, 0.010557], [2.449311, 5.312743, 0.010557], [1.090145, 1.235247, 1.910745], [9.259001, 1.235174, 1.947305], [9.245065, 3.939714, 1.947305], [3.808549, 3.967441, 1.947305], [6.512943, 1.235319, 1.947305], [2.440014, 2.573593, 3.779735], [2.449311, 5.312743, 4.081163], [5.176938, 2.615231, 3.779735], [7.906791, -0.133215, 3.779735], [7.865153, 2.603709, 3.779735], [8.723705, 2.317525, 13.650908], [2.726198, 3.432145, 13.650908], [10.327416, 4.47501, 13.650908], [7.04824, 0.152968, 13.650908], [1.090145, 1.235247, 13.952337], [2.449311, 5.312743, 11.781919], [4.632236, 3.692879, 11.818478], [6.787506, 2.059006, 11.818478], [8.984439, 0.411487, 11.818478], [8.421378, 4.214276, 11.818478], [7.088279, 0.161693, 9.88173], [1.090145, 1.235247, 9.88173], [8.683665, 2.308801, 9.88173], [2.734922, 3.392105, 9.88173], [10.318692, 4.51505, 9.88173], [8.984439, 0.411487, 7.944983], [2.984717, 1.495946, 7.944983], [2.449311, 5.312743, 7.981542], [4.632236, 3.692879, 7.944983], [6.787506, 2.059006, 7.944983], [2.726198, 3.432145, 6.112553], [10.327416, 4.47501, 6.112553], [7.04824, 0.152968, 6.112553], [1.090145, 1.235247, 5.811124], [8.723705, 2.317525, 6.112553], [2.428492, -0.114621, 15.983726], [7.876675, 5.291924, 15.983726], [5.167641, -0.123918, 15.682297], [5.176938, 2.615231, 15.983726], [5.188461, 5.303446, 15.983726], [3.808404, 1.221383, 17.816156], [6.526879, -1.46922, 17.816156], [3.794613, 6.671981, 17.816156], [6.526807, 3.953578, 17.852716], [6.540671, 6.671836, 17.816156], [5.145935, 2.588434, 0.010557], [5.161664, 5.334449, 0.010557], [2.455289, -0.145625, 0.010557], [7.907679, 5.318721, 0.010557], [5.167641, -0.123918, 0.010557], [6.526807, 3.953578, 1.910745], [6.540671, 6.671836, 1.947305], [3.808404, 1.221383, 1.947305], [6.526879, -1.46922, 1.947305], [3.794613, 6.671981, 1.947305], [7.876675, 5.291924, 3.779735], [5.167641, -0.123918, 4.081163], [10.6136, 5.333562, 3.779735], [5.188461, 5.303446, 3.779735], [2.428492, -0.114621, 3.779735], [3.287043, -0.400805, 13.650908], [8.162859, 6.150475, 13.650908], [4.890755, 1.75668, 13.650908], [4.329909, 5.58963, 13.650908], [6.526807, 3.953578, 13.952337], [5.167641, -0.123918, 11.781919], [7.350566, -1.743783, 11.818478], [4.069175, 7.495668, 11.818478], [6.266108, 5.848149, 11.818478], [2.984717, 1.495946, 11.818478], [4.369949, 5.598354, 9.88173], [6.526807, 3.953578, 9.88173], [3.247004, -0.40953, 9.88173], [8.171584, 6.110436, 9.88173], [4.88203, 1.796719, 9.88173], [6.266108, 5.848149, 7.944983], [8.421378, 4.214276, 7.944983], [5.167641, -0.123918, 7.981542], [7.350566, -1.743783, 7.944983], [4.069175, 7.495668, 7.944983], [8.162859, 6.150475, 6.112553], [4.890755, 1.75668, 6.112553], [4.329909, 5.58963, 6.112553], [6.526807, 3.953578, 5.811124], [3.287043, -0.400805, 6.112553]]}}, {"cell": "Σ5(100) twist boundary with one Os", "site": "in place of one Ir, 0.0 Å from site 3, with like sites only 2.70 Å apart, 12 neighbours at 2.63–2.82 Å and the next at 3.82", "energy_from_the_grain_eV": -0.106, "k_mesh": [4, 4, 2], "energy_eV": -1194308.496614937, "stress_GPa": [[1.1964, -0.0207, -0.0632], [-0.0207, 1.1632, -0.0062], [-0.0632, -0.0062, 0.0944]], "total_site_moment_bohr_magnetons": 0.0, "start_made_by": "relaxation in the learned potential PET-OMat", "start_angstrom": {"symbols": ["Ir", "Ir", "Ir", "Ir", "Ir", "Ir", "Ir", "Ir", "Ir", "Ir", "Ir", "Ir", "Ir", "Ir", "Ir", "Ir", "Ir", "Ir", "Ir", "Ir", "Ir", "Ir", "Ir", "Ir", "Ir", "Ir", "Ir", "Ir", "Ir", "Ir", "Ir", "Ir", "Os", "Ir", "Ir", "Ir", "Ir", "Ir", "Ir", "Ir", "Ir", "Ir", "Ir", "Ir", "Ir", "Ir", "Ir", "Ir", "Ir", "Ir", "Ir", "Ir", "Ir", "Ir", "Ir", "Ir", "Ir", "Ir", "Ir", "Ir", "Ir", "Ir", "Ir", "Ir", "Ir", "Ir", "Ir", "Ir", "Ir", "Ir", "Ir", "Ir", "Ir", "Ir", "Ir", "Ir", "Ir", "Ir", "Ir", "Ir", "Ir", "Ir", "Ir", "Ir", "Ir", "Ir", "Ir", "Ir", "Ir", "Ir", "Ir", "Ir", "Ir", "Ir", "Ir", "Ir", "Ir", "Ir", "Ir", "Ir"], "cell": [[8.154992, -2.718331, 0.0], [2.718331, 8.154992, 0.0], [0.0, 0.0, 19.742347]], "positions": [[7.871665, 2.610426, 15.987188], [2.445725, 2.57967, 15.986696], [2.460445, 5.319796, 15.698478], [10.619146, 5.34067, 15.98584], [7.915511, -0.124809, 15.988355], [9.250943, 3.945966, 17.819239], [3.815385, 3.972864, 17.819818], [6.518204, 1.240948, 17.81928], [1.0964, 1.24237, 17.856631], [9.265233, 1.243315, 17.819817], [10.589451, 5.31223, 0.014541], [7.884488, -0.096826, 0.013665], [7.896801, 2.57863, 0.014409], [2.476714, 2.6069, 0.014788], [2.455011, 5.318556, 0.016077], [1.095194, 1.241585, 1.915143], [9.263189, 1.240678, 1.951592], [9.2495, 3.944857, 1.951608], [3.813839, 3.97318, 1.952129], [6.517918, 1.240848, 1.952046], [2.445317, 2.580519, 3.783856], [2.451533, 5.321414, 4.087731], [5.181857, 2.620773, 3.785228], [7.911929, -0.12815, 3.785604], [7.870307, 2.608942, 3.784179], [8.715361, 2.315674, 13.649151], [2.72029, 3.435913, 13.651786], [10.320318, 4.476052, 13.655309], [7.041066, 0.144892, 13.653388], [1.089055, 1.239793, 13.95366], [2.438123, 5.318567, 11.785522], [4.642345, 3.682073, 11.828501], [6.780275, 2.054361, 11.840864], [8.97206, 0.425383, 11.819274], [8.401638, 4.20319, 11.826274], [7.081359, 0.176661, 9.899497], [1.085468, 1.237847, 9.887064], [8.671382, 2.310762, 9.891664], [2.732705, 3.39278, 9.889678], [10.312725, 4.517048, 9.887565], [8.97855, 0.41463, 7.954273], [2.974292, 1.497898, 7.945261], [2.451575, 5.31475, 7.984683], [4.628413, 3.693315, 7.953217], [6.784213, 2.062571, 7.945934], [2.722171, 3.434369, 6.118809], [10.324478, 4.477392, 6.116341], [7.046128, 0.155312, 6.118857], [1.088817, 1.239087, 5.815423], [8.721266, 2.320282, 6.119361], [2.434253, -0.107637, 15.988631], [7.880973, 5.296506, 15.985222], [5.172167, -0.119821, 15.684152], [5.182779, 2.622216, 15.987308], [5.194252, 5.309567, 15.98653], [3.814642, 1.227525, 17.82025], [6.532578, -1.463987, 17.818406], [3.800946, 6.678806, 17.820161], [6.533371, 3.960517, 17.854988], [6.546616, 6.677641, 17.818203], [5.152095, 2.594958, 0.015182], [5.167247, 5.340329, 0.015137], [2.46095, -0.139749, 0.013917], [7.913573, 5.325098, 0.014392], [5.173407, -0.117959, 0.015101], [6.531903, 3.959398, 1.915703], [6.545091, 6.677596, 1.951691], [3.813304, 1.226854, 1.951807], [6.531789, -1.463985, 1.951554], [3.799683, 6.677868, 1.951819], [7.881807, 5.297638, 3.784163], [5.170754, -0.117393, 4.085498], [10.618806, 5.339714, 3.784332], [5.193452, 5.309121, 3.78619], [2.434106, -0.108566, 3.783571], [3.28348, -0.406908, 13.653455], [8.157133, 6.149863, 13.649788], [4.885264, 1.752858, 13.656855], [4.321872, 5.58862, 13.655564], [6.526253, 3.94228, 13.92951], [5.173029, -0.11247, 11.785245], [7.352948, -1.740739, 11.821804], [4.064451, 7.494957, 11.824048], [6.257529, 5.84466, 11.821521], [2.981684, 1.492224, 11.82448], [4.365335, 5.597337, 9.889717], [6.523887, 3.946696, 9.893746], [3.243483, -0.408613, 9.888825], [8.168738, 6.113239, 9.889906], [4.887451, 1.800392, 9.896211], [6.263693, 5.854688, 7.948113], [8.417414, 4.217041, 7.952466], [5.165278, -0.120801, 7.989432], [7.34861, -1.747637, 7.944954], [4.067037, 7.495752, 7.952204], [8.160082, 6.153976, 6.117912], [4.886554, 1.759354, 6.118043], [4.325946, 5.589853, 6.117703], [6.524673, 3.957406, 5.817046], [3.284359, -0.400831, 6.117763]]}, "relaxed_by_dft_angstrom": {"symbols": ["Ir", "Ir", "Ir", "Ir", "Ir", "Ir", "Ir", "Ir", "Ir", "Ir", "Ir", "Ir", "Ir", "Ir", "Ir", "Ir", "Ir", "Ir", "Ir", "Ir", "Ir", "Ir", "Ir", "Ir", "Ir", "Ir", "Ir", "Ir", "Ir", "Ir", "Ir", "Ir", "Os", "Ir", "Ir", "Ir", "Ir", "Ir", "Ir", "Ir", "Ir", "Ir", "Ir", "Ir", "Ir", "Ir", "Ir", "Ir", "Ir", "Ir", "Ir", "Ir", "Ir", "Ir", "Ir", "Ir", "Ir", "Ir", "Ir", "Ir", "Ir", "Ir", "Ir", "Ir", "Ir", "Ir", "Ir", "Ir", "Ir", "Ir", "Ir", "Ir", "Ir", "Ir", "Ir", "Ir", "Ir", "Ir", "Ir", "Ir", "Ir", "Ir", "Ir", "Ir", "Ir", "Ir", "Ir", "Ir", "Ir", "Ir", "Ir", "Ir", "Ir", "Ir", "Ir", "Ir", "Ir", "Ir", "Ir", "Ir"], "cell": [[8.154992, -2.718331, 0.0], [2.718331, 8.154992, 0.0], [0.0, 0.0, 19.742347]], "positions": [[7.873104, 2.609867, 15.986707], [2.447959, 2.579884, 15.986287], [2.461066, 5.319822, 15.694013], [10.61909, 5.340312, 15.985628], [7.914598, -0.122543, 15.988549], [9.250787, 3.945538, 17.81838], [3.815509, 3.973937, 17.819964], [6.518466, 1.242313, 17.819691], [1.096379, 1.242748, 17.85563], [9.266995, 1.24361, 17.820282], [10.58892, 5.312908, 0.013674], [7.885135, -0.096217, 0.014035], [7.89682, 2.579175, 0.01462], [2.476629, 2.606902, 0.014972], [2.45496, 5.319084, 0.01474], [1.0956, 1.242194, 1.915043], [9.264111, 1.241862, 1.952141], [9.250004, 3.945734, 1.951104], [3.814051, 3.974158, 1.952436], [6.518037, 1.241617, 1.951344], [2.445674, 2.581523, 3.784401], [2.450725, 5.320842, 4.088041], [5.181477, 2.620339, 3.784929], [7.910537, -0.126645, 3.7855], [7.870008, 2.609628, 3.784549], [8.715785, 2.314242, 13.64885], [2.719988, 3.435116, 13.651707], [10.321955, 4.47734, 13.655024], [7.043735, 0.148759, 13.651039], [1.08827, 1.239407, 13.953488], [2.4377, 5.317139, 11.785812], [4.642555, 3.681328, 11.827425], [6.77533, 2.054767, 11.848085], [8.972692, 0.425058, 11.819398], [8.400341, 4.202501, 11.827005], [7.081321, 0.176439, 9.898761], [1.084903, 1.236871, 9.887269], [8.669932, 2.309758, 9.891459], [2.73304, 3.391391, 9.888791], [10.311204, 4.517066, 9.888596], [8.977112, 0.414233, 7.955437], [2.9752, 1.496937, 7.946312], [2.45077, 5.315231, 7.984029], [4.629325, 3.692935, 7.953453], [6.782622, 2.062422, 7.945385], [2.722741, 3.432111, 6.119919], [10.32484, 4.479236, 6.115987], [7.047356, 0.15354, 6.118759], [1.090236, 1.236902, 5.81399], [8.721272, 2.318822, 6.119653], [2.43366, -0.107776, 15.987145], [7.881697, 5.296649, 15.98481], [5.172133, -0.120221, 15.685621], [5.183449, 2.620304, 15.988855], [5.191993, 5.309246, 15.98641], [3.814222, 1.226384, 17.819435], [6.532508, -1.461928, 17.817493], [3.800333, 6.679347, 17.819873], [6.534736, 3.961407, 17.854383], [6.547467, 6.677596, 17.81792], [5.151455, 2.59552, 0.014118], [5.167428, 5.340592, 0.014475], [2.460823, -0.139656, 0.013889], [7.913874, 5.325765, 0.014616], [5.173487, -0.117245, 0.013915], [6.531673, 3.960018, 1.91573], [6.545518, 6.678185, 1.951605], [3.814416, 1.227399, 1.951527], [6.531727, -1.463439, 1.951324], [3.799194, 6.678128, 1.951294], [7.881657, 5.298415, 3.78444], [5.170863, -0.117742, 4.088121], [10.61825, 5.338918, 3.7837], [5.192001, 5.311419, 3.786776], [2.434994, -0.107023, 3.782833], [3.282636, -0.405334, 13.653493], [8.158976, 6.151455, 13.651485], [4.886394, 1.755381, 13.657867], [4.322573, 5.590162, 13.655078], [6.526174, 3.940792, 13.927925], [5.175042, -0.112063, 11.786716], [7.351519, -1.739644, 11.822698], [4.063667, 7.495065, 11.823447], [6.261252, 5.843215, 11.824445], [2.982122, 1.493607, 11.824864], [4.36549, 5.597165, 9.890592], [6.523008, 3.944811, 9.894729], [3.24221, -0.411152, 9.888428], [8.167449, 6.11192, 9.89012], [4.886602, 1.799221, 9.893736], [6.263673, 5.853017, 7.946606], [8.416671, 4.21489, 7.95352], [5.165572, -0.120876, 7.988999], [7.348375, -1.747159, 7.945401], [4.066263, 7.495642, 7.952495], [8.160392, 6.151954, 6.119054], [4.886327, 1.7593, 6.116442], [4.325751, 5.58984, 6.11878], [6.525463, 3.955512, 5.818533], [3.282486, -0.403718, 6.11745]]}}, {"cell": "Σ5(100) twist boundary with one Os", "site": "in place of one Ir, 0.0 Å from site 4, 12 neighbours at 2.70–2.71 Å and the next at 3.83", "energy_from_the_grain_eV": 0.068, "k_mesh": [4, 4, 2], "energy_eV": -1194308.3234816107, "stress_GPa": [[1.2137, 0.0, -0.0], [0.0, 1.2137, -0.0], [-0.0, -0.0, -0.0415]], "total_site_moment_bohr_magnetons": 0.0, "start_made_by": "relaxation in the learned potential PET-OMat", "start_angstrom": {"symbols": ["Ir", "Ir", "Ir", "Ir", "Ir", "Ir", "Ir", "Ir", "Ir", "Ir", "Ir", "Ir", "Ir", "Ir", "Ir", "Ir", "Ir", "Ir", "Ir", "Ir", "Ir", "Ir", "Ir", "Ir", "Ir", "Ir", "Ir", "Ir", "Ir", "Ir", "Ir", "Ir", "Ir", "Ir", "Ir", "Ir", "Ir", "Ir", "Ir", "Ir", "Ir", "Ir", "Ir", "Ir", "Ir", "Ir", "Ir", "Ir", "Ir", "Ir", "Ir", "Ir", "Ir", "Ir", "Ir", "Ir", "Ir", "Ir", "Ir", "Ir", "Ir", "Ir", "Ir", "Ir", "Os", "Ir", "Ir", "Ir", "Ir", "Ir", "Ir", "Ir", "Ir", "Ir", "Ir", "Ir", "Ir", "Ir", "Ir", "Ir", "Ir", "Ir", "Ir", "Ir", "Ir", "Ir", "Ir", "Ir", "Ir", "Ir", "Ir", "Ir", "Ir", "Ir", "Ir", "Ir", "Ir", "Ir", "Ir", "Ir"], "cell": [[8.154992, -2.718331, 0.0], [2.718331, 8.154992, 0.0], [0.0, 0.0, 19.742347]], "positions": [[7.869434, 2.611066, 15.986398], [2.436843, 2.580625, 15.986398], [2.450028, 5.316212, 15.68553], [10.618205, 5.333467, 15.986398], [7.904661, -0.130244, 15.991844], [9.243835, 3.943153, 17.821251], [3.811214, 3.97094, 17.821251], [6.505836, 1.231063, 17.829204], [1.090862, 1.238716, 17.85916], [9.259748, 1.236696, 17.821251], [10.576041, 5.309546, 0.015299], [7.869606, -0.101838, 0.015299], [7.893355, 2.568901, 0.015299], [2.479007, 2.604547, 0.015299], [2.450028, 5.316212, 0.015299], [1.090862, 1.238716, 1.913785], [9.259748, 1.236696, 1.951694], [9.243835, 3.943153, 1.951694], [3.811214, 3.97094, 1.951694], [6.505836, 1.231063, 1.943741], [2.436843, 2.580625, 3.786548], [2.450028, 5.316212, 4.087415], [5.178152, 2.615851, 3.781101], [7.904661, -0.130244, 3.781101], [7.869434, 2.611066, 3.786548], [8.724141, 2.320848, 13.654758], [2.727061, 3.435333, 13.654758], [10.327987, 4.47876, 13.654758], [7.049687, 0.156949, 13.657071], [1.090862, 1.238716, 13.958188], [2.450028, 5.316212, 11.785876], [4.632382, 3.696055, 11.823209], [6.787686, 2.062603, 11.823393], [8.984863, 0.415527, 11.823209], [8.422666, 4.218038, 11.823209], [7.088678, 0.165183, 9.886473], [1.090862, 1.238716, 9.886473], [8.683914, 2.31203, 9.886473], [2.73588, 3.395106, 9.886473], [10.319169, 4.518987, 9.886473], [8.984863, 0.415527, 7.949737], [2.985306, 1.498878, 7.949552], [2.450028, 5.316212, 7.987069], [4.632382, 3.696055, 7.949737], [6.787686, 2.062603, 7.949552], [2.727061, 3.435333, 6.118188], [10.327987, 4.47876, 6.118188], [7.049687, 0.156949, 6.115875], [1.090862, 1.238716, 5.814757], [8.724141, 2.320848, 6.118188], [2.432057, -0.110655, 15.991844], [7.876894, 5.29824, 15.991844], [5.168358, -0.12045, 15.679897], [5.178152, 2.615851, 15.991844], [5.185614, 5.303027, 15.986398], [3.816845, 1.217028, 17.829204], [6.519871, -1.457927, 17.829204], [3.7953, 6.677397, 17.821251], [6.527524, 3.957046, 17.85916], [6.549212, 6.683029, 17.829204], [5.149747, 2.580798, 0.015299], [5.161694, 5.34519, 0.015299], [2.467111, -0.139061, 0.015299], [7.905301, 5.333295, 0.015299], [5.168358, -0.12045, 0.015299], [6.527524, 3.957046, 1.913785], [6.549212, 6.683029, 1.943741], [3.816845, 1.217028, 1.943741], [6.519871, -1.457927, 1.943741], [3.7953, 6.677397, 1.951694], [7.876894, 5.29824, 3.781101], [5.168358, -0.12045, 4.093048], [10.618205, 5.333467, 3.786548], [5.185614, 5.303027, 3.786548], [2.432057, -0.110655, 3.781101], [3.287031, -0.397848, 13.657071], [8.164088, 6.153215, 13.657071], [4.89096, 1.760877, 13.657071], [4.330907, 5.593245, 13.654758], [6.527524, 3.957046, 13.958188], [5.168358, -0.12045, 11.787412], [7.351412, -1.739777, 11.823393], [4.070186, 7.498566, 11.823209], [6.267362, 5.851489, 11.823393], [2.985306, 1.498878, 11.823393], [4.371134, 5.602063, 9.886473], [6.527524, 3.957046, 9.886473], [3.248038, -0.406082, 9.886473], [8.172322, 6.114222, 9.886473], [4.882726, 1.79987, 9.886473], [6.267362, 5.851489, 7.949552], [8.422666, 4.218038, 7.949737], [5.168358, -0.12045, 7.985533], [7.351412, -1.739777, 7.949552], [4.070186, 7.498566, 7.949737], [8.164088, 6.153215, 6.115875], [4.89096, 1.760877, 6.115875], [4.330907, 5.593245, 6.118188], [6.527524, 3.957046, 5.814757], [3.287031, -0.397848, 6.115875]]}, "relaxed_by_dft_angstrom": {"symbols": ["Ir", "Ir", "Ir", "Ir", "Ir", "Ir", "Ir", "Ir", "Ir", "Ir", "Ir", "Ir", "Ir", "Ir", "Ir", "Ir", "Ir", "Ir", "Ir", "Ir", "Ir", "Ir", "Ir", "Ir", "Ir", "Ir", "Ir", "Ir", "Ir", "Ir", "Ir", "Ir", "Ir", "Ir", "Ir", "Ir", "Ir", "Ir", "Ir", "Ir", "Ir", "Ir", "Ir", "Ir", "Ir", "Ir", "Ir", "Ir", "Ir", "Ir", "Ir", "Ir", "Ir", "Ir", "Ir", "Ir", "Ir", "Ir", "Ir", "Ir", "Ir", "Ir", "Ir", "Ir", "Os", "Ir", "Ir", "Ir", "Ir", "Ir", "Ir", "Ir", "Ir", "Ir", "Ir", "Ir", "Ir", "Ir", "Ir", "Ir", "Ir", "Ir", "Ir", "Ir", "Ir", "Ir", "Ir", "Ir", "Ir", "Ir", "Ir", "Ir", "Ir", "Ir", "Ir", "Ir", "Ir", "Ir", "Ir", "Ir"], "cell": [[8.154992, -2.718331, 0.0], [2.718331, 8.154992, 0.0], [0.0, 0.0, 19.742347]], "positions": [[7.869434, 2.611066, 15.986398], [2.436843, 2.580626, 15.986398], [2.450028, 5.316212, 15.68553], [10.618205, 5.333467, 15.986398], [7.90466, -0.130244, 15.991844], [9.243835, 3.943153, 17.821251], [3.811213, 3.97094, 17.821251], [6.505836, 1.231063, 17.829204], [1.090862, 1.238716, 17.85916], [9.259748, 1.236696, 17.821251], [10.576041, 5.309546, 0.015299], [7.869606, -0.101838, 0.015299], [7.893355, 2.568902, 0.015299], [2.479007, 2.604547, 0.015299], [2.450028, 5.316212, 0.015299], [1.090862, 1.238716, 1.913785], [9.259748, 1.236696, 1.951694], [9.243835, 3.943153, 1.951694], [3.811213, 3.97094, 1.951694], [6.505836, 1.231063, 1.943741], [2.436843, 2.580626, 3.786548], [2.450028, 5.316212, 4.087415], [5.178153, 2.615852, 3.781101], [7.90466, -0.130244, 3.781101], [7.869434, 2.611066, 3.786548], [8.724141, 2.320848, 13.654758], [2.727061, 3.435333, 13.654758], [10.327987, 4.47876, 13.654758], [7.049686, 0.156949, 13.657071], [1.090862, 1.238716, 13.958188], [2.450028, 5.316212, 11.785876], [4.632382, 3.696055, 11.823209], [6.787686, 2.062603, 11.823393], [8.984863, 0.415527, 11.823209], [8.422666, 4.218038, 11.823209], [7.088678, 0.165183, 9.886473], [1.090862, 1.238716, 9.886473], [8.683914, 2.31203, 9.886473], [2.735879, 3.395106, 9.886473], [10.319169, 4.518987, 9.886473], [8.984863, 0.415527, 7.949737], [2.985306, 1.498878, 7.949552], [2.450028, 5.316212, 7.987069], [4.632382, 3.696055, 7.949737], [6.787686, 2.062603, 7.949552], [2.727061, 3.435333, 6.118188], [10.327987, 4.47876, 6.118188], [7.049686, 0.156949, 6.115875], [1.090862, 1.238716, 5.814757], [8.724141, 2.320848, 6.118188], [2.432057, -0.110655, 15.991844], [7.876895, 5.298241, 15.991844], [5.168358, -0.12045, 15.679897], [5.178153, 2.615852, 15.991844], [5.185614, 5.303027, 15.986398], [3.816845, 1.217028, 17.829204], [6.519872, -1.457927, 17.829204], [3.7953, 6.677397, 17.821251], [6.527524, 3.957046, 17.85916], [6.549212, 6.683029, 17.829204], [5.149747, 2.580798, 0.015299], [5.161693, 5.345191, 0.015299], [2.467111, -0.139061, 0.015299], [7.905301, 5.333295, 0.015299], [5.168358, -0.12045, 0.015299], [6.527524, 3.957046, 1.913785], [6.549212, 6.683029, 1.943741], [3.816845, 1.217028, 1.943741], [6.519872, -1.457927, 1.943741], [3.7953, 6.677397, 1.951694], [7.876895, 5.298241, 3.781101], [5.168358, -0.12045, 4.093048], [10.618205, 5.333467, 3.786548], [5.185614, 5.303027, 3.786548], [2.432057, -0.110655, 3.781101], [3.287031, -0.397848, 13.657071], [8.164088, 6.153215, 13.657071], [4.89096, 1.760878, 13.657071], [4.330907, 5.593245, 13.654758], [6.527524, 3.957046, 13.958188], [5.168358, -0.12045, 11.787412], [7.351412, -1.739777, 11.823393], [4.070185, 7.498566, 11.823209], [6.267362, 5.851489, 11.823393], [2.985306, 1.498878, 11.823393], [4.371134, 5.602063, 9.886473], [6.527524, 3.957046, 9.886473], [3.248038, -0.406082, 9.886473], [8.172322, 6.114222, 9.886473], [4.882726, 1.79987, 9.886473], [6.267362, 5.851489, 7.949552], [8.422666, 4.218038, 7.949737], [5.168358, -0.12045, 7.985533], [7.351412, -1.739777, 7.949552], [4.070185, 7.498566, 7.949737], [8.164088, 6.153215, 6.115875], [4.89096, 1.760878, 6.115875], [4.330907, 5.593245, 6.118188], [6.527524, 3.957046, 5.814757], [3.287031, -0.397848, 6.115875]]}}, {"cell": "Σ5(100) twist boundary with one Os", "site": "in place of one Ir, 0.0 Å from site 1, with like sites only 2.50 Å apart, 10 neighbours at 2.49–2.80 Å and the next at 3.51", "energy_from_the_grain_eV": 0.102, "k_mesh": [4, 4, 2], "energy_eV": -1194308.2890687566, "stress_GPa": [[1.1678, -0.0123, -0.114], [-0.0123, 1.1541, 0.0708], [-0.114, 0.0708, 0.0117]], "total_site_moment_bohr_magnetons": 0.0, "start_made_by": "relaxation in the learned potential PET-OMat", "start_angstrom": {"symbols": ["Ir", "Ir", "Ir", "Ir", "Ir", "Ir", "Ir", "Ir", "Ir", "Ir", "Ir", "Ir", "Ir", "Ir", "Ir", "Ir", "Ir", "Ir", "Ir", "Ir", "Ir", "Ir", "Ir", "Ir", "Ir", "Ir", "Ir", "Ir", "Ir", "Ir", "Ir", "Ir", "Ir", "Ir", "Ir", "Ir", "Ir", "Ir", "Ir", "Ir", "Ir", "Ir", "Ir", "Ir", "Ir", "Ir", "Ir", "Os", "Ir", "Ir", "Ir", "Ir", "Ir", "Ir", "Ir", "Ir", "Ir", "Ir", "Ir", "Ir", "Ir", "Ir", "Ir", "Ir", "Ir", "Ir", "Ir", "Ir", "Ir", "Ir", "Ir", "Ir", "Ir", "Ir", "Ir", "Ir", "Ir", "Ir", "Ir", "Ir", "Ir", "Ir", "Ir", "Ir", "Ir", "Ir", "Ir", "Ir", "Ir", "Ir", "Ir", "Ir", "Ir", "Ir", "Ir", "Ir", "Ir", "Ir", "Ir", "Ir"], "cell": [[8.154992, -2.718331, 0.0], [2.718331, 8.154992, 0.0], [0.0, 0.0, 19.742347]], "positions": [[7.864932, 2.608387, 15.989187], [2.43852, 2.57832, 15.988904], [2.448536, 5.316991, 15.686694], [10.611556, 5.338664, 15.98747], [7.907184, -0.128531, 15.987848], [9.243252, 3.944999, 17.821532], [3.807622, 3.972127, 17.820901], [6.511728, 1.239626, 17.820503], [1.088191, 1.239625, 17.857505], [9.25786, 1.239702, 17.821593], [10.581393, 5.312241, 0.016814], [7.878505, -0.09746, 0.016727], [7.890085, 2.577434, 0.016137], [2.469015, 2.605204, 0.016128], [2.447627, 5.31842, 0.0158], [1.089241, 1.239807, 1.918335], [9.257561, 1.240971, 1.95208], [9.242031, 3.944715, 1.952389], [3.805725, 3.972444, 1.952213], [6.512119, 1.239161, 1.950405], [2.438036, 2.579949, 3.784659], [2.445826, 5.322291, 4.085828], [5.173301, 2.620167, 3.782683], [7.892175, -0.123644, 3.798511], [7.859813, 2.610329, 3.783818], [8.724912, 2.319669, 13.656956], [2.728739, 3.433648, 13.65498], [10.332516, 4.477271, 13.654627], [7.050642, 0.153879, 13.654531], [1.09334, 1.237199, 13.956655], [2.451574, 5.311104, 11.789223], [4.637273, 3.693858, 11.824201], [6.790633, 2.06047, 11.821026], [8.987718, 0.412883, 11.822098], [8.423674, 4.215529, 11.823591], [7.09303, 0.162855, 9.895231], [1.092301, 1.237813, 9.884571], [8.686978, 2.310543, 9.885979], [2.747565, 3.395411, 9.892719], [10.320897, 4.507919, 9.895033], [8.982033, 0.412479, 7.937797], [2.990757, 1.499005, 7.951399], [2.450522, 5.314675, 7.987474], [4.639798, 3.690825, 7.947174], [6.795449, 2.04584, 7.932964], [2.728685, 3.438165, 6.114051], [10.334665, 4.479333, 6.115574], [7.054039, 0.150362, 6.134811], [1.0735, 1.259377, 5.817603], [8.726245, 2.315274, 6.114079], [2.427973, -0.110481, 15.988648], [7.875025, 5.297085, 15.989177], [5.166946, -0.120058, 15.685983], [5.175196, 2.619379, 15.987967], [5.188694, 5.307753, 15.988711], [3.80683, 1.226437, 17.821388], [6.525557, -1.464275, 17.820987], [3.7918, 6.675879, 17.820482], [6.525619, 3.958371, 17.857663], [6.53823, 6.677543, 17.822149], [5.143816, 2.593303, 0.015075], [5.159047, 5.339397, 0.014765], [2.453376, -0.140453, 0.01491], [7.905819, 5.323754, 0.0157], [5.166157, -0.118563, 0.01688], [6.523182, 3.958518, 1.913511], [6.5356, 6.676162, 1.950343], [3.80441, 1.225756, 1.953348], [6.523874, -1.46349, 1.951958], [3.792567, 6.677803, 1.953807], [7.872911, 5.296121, 3.782804], [5.171871, -0.118281, 4.095256], [10.611141, 5.339159, 3.783333], [5.188495, 5.307891, 3.784914], [2.428741, -0.108658, 3.788436], [3.289947, -0.400394, 13.655445], [8.166296, 6.151502, 13.655975], [4.893126, 1.756985, 13.655362], [4.332648, 5.591409, 13.655422], [6.526528, 3.954409, 13.955597], [5.170581, -0.122361, 11.784854], [7.353083, -1.742785, 11.820814], [4.071072, 7.498598, 11.822829], [6.269911, 5.852016, 11.823911], [2.987908, 1.497014, 11.821497], [4.373193, 5.600321, 9.885614], [6.531906, 3.963609, 9.894121], [3.244412, -0.407571, 9.891177], [8.177517, 6.113047, 9.883987], [4.887953, 1.798164, 9.884284], [6.270857, 5.848915, 7.951727], [8.425434, 4.216506, 7.949121], [5.180437, -0.121703, 7.976193], [7.357464, -1.723434, 7.928616], [4.071767, 7.497076, 7.953144], [8.171866, 6.157665, 6.112908], [4.901118, 1.749674, 6.114384], [4.333103, 5.592464, 6.119919], [6.523664, 3.948697, 5.813952], [3.288489, -0.401794, 6.117481]]}, "relaxed_by_dft_angstrom": {"symbols": ["Ir", "Ir", "Ir", "Ir", "Ir", "Ir", "Ir", "Ir", "Ir", "Ir", "Ir", "Ir", "Ir", "Ir", "Ir", "Ir", "Ir", "Ir", "Ir", "Ir", "Ir", "Ir", "Ir", "Ir", "Ir", "Ir", "Ir", "Ir", "Ir", "Ir", "Ir", "Ir", "Ir", "Ir", "Ir", "Ir", "Ir", "Ir", "Ir", "Ir", "Ir", "Ir", "Ir", "Ir", "Ir", "Ir", "Ir", "Os", "Ir", "Ir", "Ir", "Ir", "Ir", "Ir", "Ir", "Ir", "Ir", "Ir", "Ir", "Ir", "Ir", "Ir", "Ir", "Ir", "Ir", "Ir", "Ir", "Ir", "Ir", "Ir", "Ir", "Ir", "Ir", "Ir", "Ir", "Ir", "Ir", "Ir", "Ir", "Ir", "Ir", "Ir", "Ir", "Ir", "Ir", "Ir", "Ir", "Ir", "Ir", "Ir", "Ir", "Ir", "Ir", "Ir", "Ir", "Ir", "Ir", "Ir", "Ir", "Ir"], "cell": [[8.154992, -2.718331, 0.0], [2.718331, 8.154992, 0.0], [0.0, 0.0, 19.742347]], "positions": [[7.862545, 2.610124, 15.987975], [2.436051, 2.580613, 15.990138], [2.448348, 5.317862, 15.68701], [10.609096, 5.339564, 15.986826], [7.903098, -0.126217, 15.98913], [9.240235, 3.946743, 17.820914], [3.80382, 3.974486, 17.820438], [6.508746, 1.241475, 17.820336], [1.085233, 1.241165, 17.857708], [9.255398, 1.241707, 17.821134], [10.577795, 5.314723, 0.016559], [7.875308, -0.095249, 0.017302], [7.886388, 2.579205, 0.016015], [2.465429, 2.607027, 0.016377], [2.443669, 5.320571, 0.016043], [1.084244, 1.242767, 1.919477], [9.255822, 1.243254, 1.951393], [9.238723, 3.947582, 1.951898], [3.802285, 3.974673, 1.952433], [6.508765, 1.242154, 1.95168], [2.434016, 2.582642, 3.78337], [2.443612, 5.319718, 4.085582], [5.168469, 2.62232, 3.782993], [7.883217, -0.118955, 3.806587], [7.858148, 2.612922, 3.783418], [8.727508, 2.318708, 13.657789], [2.73352, 3.430774, 13.655336], [10.335703, 4.476351, 13.653757], [7.054953, 0.152808, 13.654065], [1.096277, 1.235528, 13.956413], [2.456611, 5.306084, 11.790964], [4.642131, 3.691928, 11.824842], [6.7946, 2.059141, 11.820299], [8.989816, 0.411176, 11.822184], [8.427363, 4.21405, 11.821575], [7.095444, 0.162449, 9.890266], [1.09587, 1.23462, 9.885125], [8.691449, 2.308326, 9.884792], [2.750094, 3.393452, 9.89224], [10.323358, 4.506419, 9.894651], [8.987757, 0.407635, 7.936186], [2.994641, 1.497034, 7.953422], [2.451656, 5.310062, 7.986233], [4.643489, 3.691276, 7.948332], [6.796604, 2.046702, 7.929996], [2.732938, 3.433811, 6.112624], [10.336626, 4.475214, 6.115], [7.058966, 0.144804, 6.141754], [1.076602, 1.252564, 5.818591], [8.725111, 2.312453, 6.114062], [2.425714, -0.108756, 15.987503], [7.872463, 5.299042, 15.98988], [5.164893, -0.119688, 15.685673], [5.172019, 2.620508, 15.98816], [5.184091, 5.310622, 15.990686], [3.80389, 1.227694, 17.821447], [6.52259, -1.462004, 17.821545], [3.78802, 6.677458, 17.821553], [6.522349, 3.960559, 17.857306], [6.536193, 6.679393, 17.822653], [5.140293, 2.595147, 0.01475], [5.155992, 5.341959, 0.014895], [2.449437, -0.138159, 0.016375], [7.902872, 5.325192, 0.01598], [5.162954, -0.116323, 0.016119], [6.519372, 3.960637, 1.913853], [6.534473, 6.679027, 1.951147], [3.800903, 1.227759, 1.952828], [6.520317, -1.458936, 1.955059], [3.789318, 6.679884, 1.954458], [7.869433, 5.297403, 3.78239], [5.167871, -0.119122, 4.091936], [10.605064, 5.339339, 3.783477], [5.184675, 5.311102, 3.784279], [2.424084, -0.104929, 3.78964], [3.294244, -0.401407, 13.65633], [8.16994, 6.149386, 13.656136], [4.896511, 1.756526, 13.655335], [4.337899, 5.591108, 13.654615], [6.528505, 3.953557, 13.955074], [5.175612, -0.123832, 11.784053], [7.356622, -1.743837, 11.820103], [4.072879, 7.498692, 11.824651], [6.273378, 5.852176, 11.824647], [2.991495, 1.496061, 11.82091], [4.375932, 5.599389, 9.88485], [6.535347, 3.960302, 9.892837], [3.246708, -0.410206, 9.890511], [8.179787, 6.109897, 9.882569], [4.889571, 1.796696, 9.884433], [6.273262, 5.849455, 7.95049], [8.428331, 4.214681, 7.94976], [5.182709, -0.123302, 7.974976], [7.364119, -1.727582, 7.92642], [4.073688, 7.495182, 7.951995], [8.176441, 6.155529, 6.112649], [4.904558, 1.749061, 6.114255], [4.336138, 5.590681, 6.119954], [6.527682, 3.946272, 5.817129], [3.294294, -0.40413, 6.114036]]}}], "run_times": ["r²SCAN equation of state in the DFT code (1 atoms): 7 s on 16 vCPUs (AMD EPYC).", "vibrations with the learned potential PET-OMat (108 atoms): 88 s on 16 vCPUs (AMD EPYC).", "search for sites, and vibrations, with the learned potential PET-OMat, 4 runs (88 to 108 atoms): 141 to 185 s each on 16 vCPUs (AMD EPYC, Intel Xeon).", "r²SCAN relaxation, 14 runs (88 to 108 atoms): 32 to 958 s each on 16 vCPUs (AMD EPYC, Intel Xeon).", "search for the boundary's structure with the learned potential PET-OMat, 3 runs (88 to 100 atoms): 63 to 69 s each on 16 vCPUs (AMD EPYC)."]}